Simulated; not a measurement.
{"material": "B in Ir at 650 K", "family": "solutes at the grain boundaries of liners, plugs and other chip metals", "design": {"metal": "Ir", "solute": "B", "kelvin": 650}, "subject": "A solute's segregation to high-angle grain boundaries of a metal", "method": "The DFT code: r²SCAN with PAW at 420 eV and Gaussian smearing of 0.2 eV, extrapolated to none, with spin where the host is Co, and a starting spin on solutes that may keep one. One solute lies in a crystal of 96 to 128 atoms, or at one of three high-angle boundaries in a periodic bicrystal of 80 to 112. The learned potential PET-OMat (or PET-MAD, for Ti, and for O and F in Co, Mo and W) picks up to four sites at each, and DFT relaxes them. The boundaries' widths, the harmonic vibrations and the thermal expansion come from such a potential. White and Coghlan's isotherm combines the sites. Each energy is corrected, from DFT's stress, for the strain that the cell would release if the grain could swell or the boundary widen. The boundary's stiffness is the potential's.", "check_against_measurements": {"summary": "No usable free energy of one solute was found measured in any of these metals, so the checks are on others. On fourteen pairs in Cu, Ni, Al, Pt and Nb, the change between two solutes was 0.28 eV off, against 0.46 for predicting no change, and on ten in Fe it was 0.55 against 0.35, mostly since P and S were 1.1 and 0.7 eV too strong, with nearly every large change in the right direction. The measured values were about 0.6 of ours, so the error grows with the strength. Four pairs in hcp metals were checked, which is too few for a verdict. Ca and Y in Mg (−0.37 and −0.25 eV) were near the −0.32 and −0.27 that we derived from single boundaries' profiles (Mouhib 2024, whose own value from the peak is about −0.16, and Robson 2016). Co and Cr in Zr were too strong by 1.2 and 0.5 eV, against tracer diffusion's −0.07 and 0 (Corvalán Moya 2007), and the cause is unchecked. In an as-grown Ru film, which needn't be at equilibrium, one impurity that segregates in our calculation wasn't enriched at the boundaries (Wang and co-workers). Nothing checks the deepest site or the added volume, and the clean boundaries' energies, which the reports print, failed a check against hot metals, by threefold in W and Mo.", "properties": {"free energy of segregation to the boundaries": {"bar": "unchecked", "least_change_taken_as_resolved": "0.7 eV"}}, "failed": {"a clean boundary's energy": "an error in a change of 0.60 in the logarithm, against a bar of 0.30 and 0.50 for predicting no change"}}, "limits": "Three ordered boundaries stand for a polycrystal's. The sites fill independently, so solutes neither attract nor repel one another, beyond their own images 5 to 10 Å away. Whether the solute would dissolve or precipitate isn't tested. A site is set aside if the boundary rebuilds around it and stays so without the solute. In the small cell one grain can slide about 1 Å towards a solute. Such sites are kept, and their number is rough. A solute with no preference comes out near −0.05 eV, since the sites that are counted can make several monolayers. The boundaries in Ti, hcp Co and Au include twins or other boundaries of low energy, since some that are more general rebuild in the potential. r²SCAN in the DFT code gives hcp Co a fault of −75 mJ/m², against a measured 27 (Korner 1983), and magnetises Pd, which is held nonmagnetic here. The causes are unchecked. A solute with spin starts from one state in each cell, and no lower one is sought. In test cells of non-magnetic metals, of which only Cu's had a grain boundary, other starts lowered none by more than 0.13 eV, except Co in Au (0.7 eV). At the twist boundaries of Ti and hcp Co, the k-mesh lacks some of the cell's symmetry along its long axis, which the DFT code may warn of. The effect wasn't measured.", "values": [{"property": "volume that one dissolved atom adds", "value": 8.7, "unit": "Å³"}, {"property": "free energy of segregation to the boundaries", "value": -1.648, "unit": "eV"}, {"property": "segregation energy at the deepest site that was calculated", "value": -1.79, "unit": "eV"}], "free_energy_of_segregation_eV_by_kelvin": {"400": -1.684, "500": -1.667, "600": -1.654, "700": -1.644, "800": -1.636, "900": -1.63}, "report": "Ir is fcc here, with a = 3.844 Å and a bulk modulus of 377 GPa.\nIn the grain, B (interstitial, 6 neighbours at 2.05 Å and the next at 3.36) changes the volume by +8.70 Å³, or +61% of one Ir atom's. The learned potential PET-OMat relaxed that cell, and r²SCAN relaxed it further.\nThe energy to move one B from the grain to each site, without vibrations, so that a negative one attracts it. The learned potential PET-OMat picked and first relaxed these sites, and r²SCAN in the DFT code relaxed them further wherever its forces asked for that. A site's number names a place in that clean boundary, and is the same for every solute in this metal. Its count can take in other sites that are nearly alike.\n  Σ5(210) tilt, clean 1.67 J/m² at 0 K:\n    -1.79 eV, counted as 6.1 sites/nm² (interstitial, 6 neighbours at 2.08–2.22 Å and the next at 3.41)\n    -1.47 eV, counted as 6.1 sites/nm² (interstitial, with the grains slid, 7 neighbours at 2.15–2.38 Å and the next at 2.84)\n  Σ9(221) tilt, clean 1.33 J/m² at 0 K:\n    -1.73 eV, counted as 9.0 sites/nm² (interstitial, with like sites only 2.72 Å apart, 8 neighbours at 2.09–2.61 Å and the next at 3.40)\n    -1.59 eV, counted as 9.0 sites/nm² (interstitial, with like sites only 2.72 Å apart, 5 neighbours at 2.03–2.17 Å and the next at 2.93)\n  Σ5(100) twist, clean 1.35 J/m² at 0 K:\n    -1.28 eV, counted as 10.8 sites/nm² (interstitial, with like sites only 2.75 Å apart, 6 neighbours at 2.10–2.32 Å and the next at 2.65)\nTo the three boundaries together, at 650 K and a quarter of a monolayer, the free energy of segregation is -1.65 eV. It would be -1.64 without the vibrations and thermal expansion, which are the learned potential's, on the structures that it relaxed.\nThe isotherm gives every solute a lone atom's energy, even on neighbouring sites. If only every second one could fill where like sites are marked as close, and no site but those listed, the free energy would be -1.60 eV.", "cells": [{"cell": "clean grain", "k_mesh": [6, 6, 6], "energy_eV": -1290461.7079003535, "stress_GPa": [[-0.1337, -0.0, -0.0], [-0.0, -0.1337, 0.0], [-0.0, 0.0, -0.1337]], "total_site_moment_bohr_magnetons": 0.0, "start_made_by": "the ideal lattice", "start_angstrom": {"symbols": ["Ir", "Ir", "Ir", "Ir", "Ir", "Ir", "Ir", "Ir", "Ir", "Ir", "Ir", "Ir", "Ir", "Ir", "Ir", "Ir", "Ir", "Ir", "Ir", "Ir", "Ir", "Ir", "Ir", "Ir", "Ir", "Ir", "Ir", "Ir", "Ir", "Ir", "Ir", "Ir", "Ir", "Ir", "Ir", "Ir", "Ir", "Ir", "Ir", "Ir", "Ir", "Ir", "Ir", "Ir", "Ir", "Ir", "Ir", "Ir", "Ir", "Ir", "Ir", "Ir", "Ir", "Ir", "Ir", "Ir", "Ir", "Ir", "Ir", "Ir", "Ir", "Ir", "Ir", "Ir", "Ir", "Ir", "Ir", "Ir", "Ir", "Ir", "Ir", "Ir", "Ir", "Ir", "Ir", "Ir", "Ir", "Ir", "Ir", "Ir", "Ir", "Ir", "Ir", "Ir", "Ir", "Ir", "Ir", "Ir", "Ir", "Ir", "Ir", "Ir", "Ir", "Ir", "Ir", "Ir", "Ir", "Ir", "Ir", "Ir", "Ir", "Ir", "Ir", "Ir", "Ir", "Ir", "Ir", "Ir"], "cell": [[11.5329, 0.0, 0.0], [0.0, 11.5329, 0.0], [0.0, 0.0, 11.5329]], "positions": [[0.0, 0.0, 0.0], [0.0, 1.92215, 1.92215], [1.92215, 0.0, 1.92215], [1.92215, 1.92215, 0.0], [0.0, 0.0, 3.8443], [0.0, 1.92215, 5.76645], [1.92215, 0.0, 5.76645], [1.92215, 1.92215, 3.8443], [0.0, 0.0, 7.6886], [0.0, 1.92215, 9.61075], [1.92215, 0.0, 9.61075], [1.92215, 1.92215, 7.6886], [0.0, 3.8443, 0.0], [0.0, 5.76645, 1.92215], [1.92215, 3.8443, 1.92215], [1.92215, 5.76645, 0.0], [0.0, 3.8443, 3.8443], [0.0, 5.76645, 5.76645], [1.92215, 3.8443, 5.76645], [1.92215, 5.76645, 3.8443], [0.0, 3.8443, 7.6886], [0.0, 5.76645, 9.61075], [1.92215, 3.8443, 9.61075], [1.92215, 5.76645, 7.6886], [0.0, 7.6886, 0.0], [0.0, 9.61075, 1.92215], [1.92215, 7.6886, 1.92215], [1.92215, 9.61075, 0.0], [0.0, 7.6886, 3.8443], [0.0, 9.61075, 5.76645], [1.92215, 7.6886, 5.76645], [1.92215, 9.61075, 3.8443], [0.0, 7.6886, 7.6886], [0.0, 9.61075, 9.61075], [1.92215, 7.6886, 9.61075], [1.92215, 9.61075, 7.6886], [3.8443, 0.0, 0.0], [3.8443, 1.92215, 1.92215], [5.76645, 0.0, 1.92215], [5.76645, 1.92215, 0.0], [3.8443, 0.0, 3.8443], [3.8443, 1.92215, 5.76645], [5.76645, 0.0, 5.76645], [5.76645, 1.92215, 3.8443], [3.8443, 0.0, 7.6886], [3.8443, 1.92215, 9.61075], [5.76645, 0.0, 9.61075], [5.76645, 1.92215, 7.6886], [3.8443, 3.8443, 0.0], [3.8443, 5.76645, 1.92215], [5.76645, 3.8443, 1.92215], [5.76645, 5.76645, 0.0], [3.8443, 3.8443, 3.8443], [3.8443, 5.76645, 5.76645], [5.76645, 3.8443, 5.76645], [5.76645, 5.76645, 3.8443], [3.8443, 3.8443, 7.6886], [3.8443, 5.76645, 9.61075], [5.76645, 3.8443, 9.61075], [5.76645, 5.76645, 7.6886], [3.8443, 7.6886, 0.0], [3.8443, 9.61075, 1.92215], [5.76645, 7.6886, 1.92215], [5.76645, 9.61075, 0.0], [3.8443, 7.6886, 3.8443], [3.8443, 9.61075, 5.76645], [5.76645, 7.6886, 5.76645], [5.76645, 9.61075, 3.8443], [3.8443, 7.6886, 7.6886], [3.8443, 9.61075, 9.61075], [5.76645, 7.6886, 9.61075], [5.76645, 9.61075, 7.6886], [7.6886, 0.0, 0.0], [7.6886, 1.92215, 1.92215], [9.61075, 0.0, 1.92215], [9.61075, 1.92215, 0.0], [7.6886, 0.0, 3.8443], [7.6886, 1.92215, 5.76645], [9.61075, 0.0, 5.76645], [9.61075, 1.92215, 3.8443], [7.6886, 0.0, 7.6886], [7.6886, 1.92215, 9.61075], [9.61075, 0.0, 9.61075], [9.61075, 1.92215, 7.6886], [7.6886, 3.8443, 0.0], [7.6886, 5.76645, 1.92215], [9.61075, 3.8443, 1.92215], [9.61075, 5.76645, 0.0], [7.6886, 3.8443, 3.8443], [7.6886, 5.76645, 5.76645], [9.61075, 3.8443, 5.76645], [9.61075, 5.76645, 3.8443], [7.6886, 3.8443, 7.6886], [7.6886, 5.76645, 9.61075], [9.61075, 3.8443, 9.61075], [9.61075, 5.76645, 7.6886], [7.6886, 7.6886, 0.0], [7.6886, 9.61075, 1.92215], [9.61075, 7.6886, 1.92215], [9.61075, 9.61075, 0.0], [7.6886, 7.6886, 3.8443], [7.6886, 9.61075, 5.76645], [9.61075, 7.6886, 5.76645], [9.61075, 9.61075, 3.8443], [7.6886, 7.6886, 7.6886], [7.6886, 9.61075, 9.61075], [9.61075, 7.6886, 9.61075], [9.61075, 9.61075, 7.6886]]}, "relaxed_by_dft_angstrom": {"symbols": ["Ir", "Ir", "Ir", "Ir", "Ir", "Ir", "Ir", "Ir", "Ir", "Ir", "Ir", "Ir", "Ir", "Ir", "Ir", "Ir", "Ir", "Ir", "Ir", "Ir", "Ir", "Ir", "Ir", "Ir", "Ir", "Ir", "Ir", "Ir", "Ir", "Ir", "Ir", "Ir", "Ir", "Ir", "Ir", "Ir", "Ir", "Ir", "Ir", "Ir", "Ir", "Ir", "Ir", "Ir", "Ir", "Ir", "Ir", "Ir", "Ir", "Ir", "Ir", "Ir", "Ir", "Ir", "Ir", "Ir", "Ir", "Ir", "Ir", "Ir", "Ir", "Ir", "Ir", "Ir", "Ir", "Ir", "Ir", "Ir", "Ir", "Ir", "Ir", "Ir", "Ir", "Ir", "Ir", "Ir", "Ir", "Ir", "Ir", "Ir", "Ir", "Ir", "Ir", "Ir", "Ir", "Ir", "Ir", "Ir", "Ir", "Ir", "Ir", "Ir", "Ir", "Ir", "Ir", "Ir", "Ir", "Ir", "Ir", "Ir", "Ir", "Ir", "Ir", "Ir", "Ir", "Ir", "Ir", "Ir"], "cell": [[11.5329, 0.0, 0.0], [0.0, 11.5329, 0.0], [0.0, 0.0, 11.5329]], "positions": [[-0.0, -0.0, -0.0], [-0.0, 1.92215, 1.92215], [1.92215, -0.0, 1.92215], [1.92215, 1.92215, -0.0], [-0.0, -0.0, 3.8443], [-0.0, 1.92215, 5.76645], [1.92215, -0.0, 5.76645], [1.92215, 1.92215, 3.8443], [-0.0, -0.0, 7.6886], [-0.0, 1.92215, 9.61075], [1.92215, -0.0, 9.61075], [1.92215, 1.92215, 7.6886], [-0.0, 3.8443, -0.0], [-0.0, 5.76645, 1.92215], [1.92215, 3.8443, 1.92215], [1.92215, 5.76645, -0.0], [-0.0, 3.8443, 3.8443], [-0.0, 5.76645, 5.76645], [1.92215, 3.8443, 5.76645], [1.92215, 5.76645, 3.8443], [-0.0, 3.8443, 7.6886], [-0.0, 5.76645, 9.61075], [1.92215, 3.8443, 9.61075], [1.92215, 5.76645, 7.6886], [-0.0, 7.6886, -0.0], [-0.0, 9.61075, 1.92215], [1.92215, 7.6886, 1.92215], [1.92215, 9.61075, -0.0], [-0.0, 7.6886, 3.8443], [-0.0, 9.61075, 5.76645], [1.92215, 7.6886, 5.76645], [1.92215, 9.61075, 3.8443], [-0.0, 7.6886, 7.6886], [-0.0, 9.61075, 9.61075], [1.92215, 7.6886, 9.61075], [1.92215, 9.61075, 7.6886], [3.8443, -0.0, -0.0], [3.8443, 1.92215, 1.92215], [5.76645, -0.0, 1.92215], [5.76645, 1.92215, -0.0], [3.8443, -0.0, 3.8443], [3.8443, 1.92215, 5.76645], [5.76645, -0.0, 5.76645], [5.76645, 1.92215, 3.8443], [3.8443, -0.0, 7.6886], [3.8443, 1.92215, 9.61075], [5.76645, -0.0, 9.61075], [5.76645, 1.92215, 7.6886], [3.8443, 3.8443, -0.0], [3.8443, 5.76645, 1.92215], [5.76645, 3.8443, 1.92215], [5.76645, 5.76645, -0.0], [3.8443, 3.8443, 3.8443], [3.8443, 5.76645, 5.76645], [5.76645, 3.8443, 5.76645], [5.76645, 5.76645, 3.8443], [3.8443, 3.8443, 7.6886], [3.8443, 5.76645, 9.61075], [5.76645, 3.8443, 9.61075], [5.76645, 5.76645, 7.6886], [3.8443, 7.6886, -0.0], [3.8443, 9.61075, 1.92215], [5.76645, 7.6886, 1.92215], [5.76645, 9.61075, -0.0], [3.8443, 7.6886, 3.8443], [3.8443, 9.61075, 5.76645], [5.76645, 7.6886, 5.76645], [5.76645, 9.61075, 3.8443], [3.8443, 7.6886, 7.6886], [3.8443, 9.61075, 9.61075], [5.76645, 7.6886, 9.61075], [5.76645, 9.61075, 7.6886], [7.6886, -0.0, -0.0], [7.6886, 1.92215, 1.92215], [9.61075, -0.0, 1.92215], [9.61075, 1.92215, -0.0], [7.6886, -0.0, 3.8443], [7.6886, 1.92215, 5.76645], [9.61075, -0.0, 5.76645], [9.61075, 1.92215, 3.8443], [7.6886, -0.0, 7.6886], [7.6886, 1.92215, 9.61075], [9.61075, -0.0, 9.61075], [9.61075, 1.92215, 7.6886], [7.6886, 3.8443, -0.0], [7.6886, 5.76645, 1.92215], [9.61075, 3.8443, 1.92215], [9.61075, 5.76645, -0.0], [7.6886, 3.8443, 3.8443], [7.6886, 5.76645, 5.76645], [9.61075, 3.8443, 5.76645], [9.61075, 5.76645, 3.8443], [7.6886, 3.8443, 7.6886], [7.6886, 5.76645, 9.61075], [9.61075, 3.8443, 9.61075], [9.61075, 5.76645, 7.6886], [7.6886, 7.6886, -0.0], [7.6886, 9.61075, 1.92215], [9.61075, 7.6886, 1.92215], [9.61075, 9.61075, -0.0], [7.6886, 7.6886, 3.8443], [7.6886, 9.61075, 5.76645], [9.61075, 7.6886, 5.76645], [9.61075, 9.61075, 3.8443], [7.6886, 7.6886, 7.6886], [7.6886, 9.61075, 9.61075], [9.61075, 7.6886, 9.61075], [9.61075, 9.61075, 7.6886]]}}, {"cell": "grain with one B", "site": "interstitial, 6 neighbours at 2.05 Å and the next at 3.36", "energy_from_the_grain_eV": 0.0, "k_mesh": [6, 6, 6], "energy_eV": -1290617.4215383711, "stress_GPa": [[-2.2741, 0.0, -0.0], [0.0, -2.2741, -0.0], [-0.0, -0.0, -2.2741]], "total_site_moment_bohr_magnetons": 0.0, "start_made_by": "relaxation in the learned potential PET-OMat", "start_angstrom": {"symbols": ["Ir", "Ir", "Ir", "Ir", "Ir", "Ir", "Ir", "Ir", "Ir", "Ir", "Ir", "Ir", "Ir", "Ir", "Ir", "Ir", "Ir", "Ir", "Ir", "Ir", "Ir", "Ir", "Ir", "Ir", "Ir", "Ir", "Ir", "Ir", "Ir", "Ir", "Ir", "Ir", "Ir", "Ir", "Ir", "Ir", "Ir", "Ir", "Ir", "Ir", "Ir", "Ir", "Ir", "Ir", "Ir", "Ir", "Ir", "Ir", "Ir", "Ir", "Ir", "Ir", "Ir", "Ir", "Ir", "Ir", "Ir", "Ir", "Ir", "Ir", "Ir", "Ir", "Ir", "Ir", "Ir", "Ir", "Ir", "Ir", "Ir", "Ir", "Ir", "Ir", "Ir", "Ir", "Ir", "Ir", "Ir", "Ir", "Ir", "Ir", "Ir", "Ir", "Ir", "Ir", "Ir", "Ir", "Ir", "Ir", "Ir", "Ir", "Ir", "Ir", "Ir", "Ir", "Ir", "Ir", "Ir", "Ir", "Ir", "Ir", "Ir", "Ir", "Ir", "Ir", "Ir", "Ir", "Ir", "Ir", "B"], "cell": [[11.5329, 0.0, 0.0], [0.0, 11.5329, 0.0], [0.0, 0.0, 11.5329]], "positions": [[-0.136401, 0.002831, 0.005463], [-0.01159, 1.93793, 1.940562], [1.923509, 0.002831, 2.065373], [1.923509, 2.062741, 0.005463], [-0.01397, 0.002831, 3.859996], [-0.002798, 1.929138, 5.771913], [1.923509, 0.002831, 5.771913], [1.923509, 1.94031, 3.859996], [-0.01397, 0.002831, 7.68383], [-0.01159, 1.93793, 9.603264], [1.923509, 0.002831, 9.478453], [1.923509, 1.94031, 7.68383], [-0.01397, 3.857364, 0.005463], [-0.002798, 5.769281, 1.93177], [1.923509, 3.857364, 1.942942], [1.923509, 5.769281, 0.005463], [0.001381, 3.852357, 3.854989], [0.001377, 5.769281, 5.771913], [1.923509, 3.846485, 5.771913], [1.923509, 5.769281, 3.849117], [0.001381, 3.852357, 7.688837], [-0.002798, 5.769281, 9.612056], [1.923509, 3.857364, 9.600885], [1.923509, 5.769281, 7.694709], [-0.01397, 7.681198, 0.005463], [-0.01159, 9.600632, 1.940562], [1.923509, 7.681198, 1.942942], [1.923509, 9.475821, 0.005463], [0.001381, 7.686205, 3.854989], [-0.002798, 9.609424, 5.771913], [1.923509, 7.692077, 5.771913], [1.923509, 9.598252, 3.859996], [0.001381, 7.686205, 7.688837], [-0.01159, 9.600632, 9.603264], [1.923509, 7.681198, 9.600885], [1.923509, 9.598252, 7.68383], [3.983418, 0.002831, 0.005463], [3.858608, 1.93793, 1.940562], [5.778041, 0.002831, 1.942942], [5.778041, 1.94031, 0.005463], [3.860987, 0.002831, 3.859996], [3.849816, 1.929138, 5.771913], [5.767163, 0.002831, 5.771913], [5.773035, 1.924958, 3.854989], [3.860987, 0.002831, 7.68383], [3.858608, 1.93793, 9.603264], [5.778041, 0.002831, 9.600885], [5.773035, 1.924958, 7.688837], [3.860987, 3.857364, 0.005463], [3.849816, 5.769281, 1.93177], [5.773035, 3.852357, 1.92759], [5.767163, 5.769281, 0.005463], [3.845636, 3.852357, 3.854989], [3.845641, 5.769281, 5.771913], [5.768754, 3.848076, 5.771913], [5.768754, 5.769281, 3.850708], [3.845636, 3.852357, 7.688837], [3.849816, 5.769281, 9.612056], [5.773035, 3.852357, 9.616236], [5.768754, 5.769281, 7.693118], [3.860987, 7.681198, 0.005463], [3.858608, 9.600632, 1.940562], [5.773035, 7.686205, 1.92759], [5.778041, 9.598252, 0.005463], [3.845636, 7.686205, 3.854989], [3.849816, 9.609424, 5.771913], [5.768754, 7.690486, 5.771913], [5.773035, 9.613604, 3.854989], [3.845636, 7.686205, 7.688837], [3.858608, 9.600632, 9.603264], [5.773035, 7.686205, 9.616236], [5.773035, 9.613604, 7.688837], [7.689959, 0.002831, 0.005463], [7.689959, 1.929138, 1.93177], [9.601876, 0.002831, 1.942942], [9.601876, 1.94031, 0.005463], [7.689959, 0.002831, 3.849117], [7.689959, 1.924963, 5.771913], [9.612755, 0.002831, 5.771913], [9.606883, 1.924958, 3.854989], [7.689959, 0.002831, 7.694709], [7.689959, 1.929138, 9.612056], [9.601876, 0.002831, 9.600885], [9.606883, 1.924958, 7.688837], [7.689959, 3.846485, 0.005463], [7.689959, 5.769281, 1.927595], [9.606883, 3.852357, 1.92759], [9.612755, 5.769281, 0.005463], [7.689959, 3.848076, 3.850708], [7.689959, 5.769281, 5.771913], [9.611163, 3.848076, 5.771913], [9.611163, 5.769281, 3.850708], [7.689959, 3.848076, 7.693118], [7.689959, 5.769281, 9.616231], [9.606883, 3.852357, 9.616236], [9.611163, 5.769281, 7.693118], [7.689959, 7.692077, 0.005463], [7.689959, 9.609424, 1.93177], [9.606883, 7.686205, 1.92759], [9.601876, 9.598252, 0.005463], [7.689959, 7.690486, 3.850708], [7.689959, 9.613599, 5.771913], [9.611163, 7.690486, 5.771913], [9.606883, 9.613604, 3.854989], [7.689959, 7.690486, 7.693118], [7.689959, 9.609424, 9.612056], [9.606883, 7.686205, 9.616236], [9.606883, 9.613604, 7.688837], [1.923509, 0.002831, 0.005463]]}, "relaxed_by_dft_angstrom": {"symbols": ["Ir", "Ir", "Ir", "Ir", "Ir", "Ir", "Ir", "Ir", "Ir", "Ir", "Ir", "Ir", "Ir", "Ir", "Ir", "Ir", "Ir", "Ir", "Ir", "Ir", "Ir", "Ir", "Ir", "Ir", "Ir", "Ir", "Ir", "Ir", "Ir", "Ir", "Ir", "Ir", "Ir", "Ir", "Ir", "Ir", "Ir", "Ir", "Ir", "Ir", "Ir", "Ir", "Ir", "Ir", "Ir", "Ir", "Ir", "Ir", "Ir", "Ir", "Ir", "Ir", "Ir", "Ir", "Ir", "Ir", "Ir", "Ir", "Ir", "Ir", "Ir", "Ir", "Ir", "Ir", "Ir", "Ir", "Ir", "Ir", "Ir", "Ir", "Ir", "Ir", "Ir", "Ir", "Ir", "Ir", "Ir", "Ir", "Ir", "Ir", "Ir", "Ir", "Ir", "Ir", "Ir", "Ir", "Ir", "Ir", "Ir", "Ir", "Ir", "Ir", "Ir", "Ir", "Ir", "Ir", "Ir", "Ir", "Ir", "Ir", "Ir", "Ir", "Ir", "Ir", "Ir", "Ir", "Ir", "Ir", "B"], "cell": [[11.5329, 0.0, 0.0], [0.0, 11.5329, 0.0], [0.0, 0.0, 11.5329]], "positions": [[-0.128555, 0.002831, 0.005463], [-0.016637, 1.942977, 1.945609], [1.923509, 0.002831, 2.057527], [1.923509, 2.054895, 0.005463], [-0.012171, 0.002831, 3.860235], [-0.003236, 1.929576, 5.771913], [1.923509, 0.002831, 5.771913], [1.923509, 1.938511, 3.860235], [-0.012171, 0.002831, 7.683591], [-0.016637, 1.942977, 9.598217], [1.923509, 0.002831, 9.486299], [1.923509, 1.938511, 7.683591], [-0.012171, 3.857603, 0.005463], [-0.003236, 5.769281, 1.932208], [1.923509, 3.857603, 1.941143], [1.923509, 5.769281, 0.005463], [0.000619, 3.852682, 3.855314], [0.002201, 5.769281, 5.771913], [1.923509, 3.845727, 5.771913], [1.923509, 5.769281, 3.848359], [0.000619, 3.852682, 7.688512], [-0.003236, 5.769281, 9.611618], [1.923509, 3.857603, 9.602683], [1.923509, 5.769281, 7.695467], [-0.012171, 7.680959, 0.005463], [-0.016637, 9.595585, 1.945609], [1.923509, 7.680959, 1.941143], [1.923509, 9.483667, 0.005463], [0.000619, 7.68588, 3.855314], [-0.003236, 9.608986, 5.771913], [1.923509, 7.692835, 5.771913], [1.923509, 9.600051, 3.860235], [0.000619, 7.68588, 7.688512], [-0.016637, 9.595585, 9.598217], [1.923509, 7.680959, 9.602683], [1.923509, 9.600051, 7.683591], [3.975572, 0.002831, 0.005463], [3.863655, 1.942977, 1.945609], [5.778281, 0.002831, 1.941143], [5.778281, 1.938511, 0.005463], [3.859189, 0.002831, 3.860235], [3.850254, 1.929576, 5.771913], [5.766405, 0.002831, 5.771913], [5.77336, 1.925721, 3.855314], [3.859189, 0.002831, 7.683591], [3.863655, 1.942977, 9.598217], [5.778281, 0.002831, 9.602683], [5.77336, 1.925721, 7.688512], [3.859189, 3.857603, 0.005463], [3.850254, 5.769281, 1.932208], [5.77336, 3.852682, 1.928353], [5.766405, 5.769281, 0.005463], [3.846399, 3.852682, 3.855314], [3.844817, 5.769281, 5.771913], [5.769061, 3.848383, 5.771913], [5.769061, 5.769281, 3.851015], [3.846399, 3.852682, 7.688512], [3.850254, 5.769281, 9.611618], [5.77336, 3.852682, 9.615473], [5.769061, 5.769281, 7.692811], [3.859189, 7.680959, 0.005463], [3.863655, 9.595585, 1.945609], [5.77336, 7.68588, 1.928353], [5.778281, 9.600051, 0.005463], [3.846399, 7.68588, 3.855314], [3.850254, 9.608986, 5.771913], [5.769061, 7.690179, 5.771913], [5.77336, 9.612841, 3.855314], [3.846399, 7.68588, 7.688512], [3.863655, 9.595585, 9.598217], [5.77336, 7.68588, 9.615473], [5.77336, 9.612841, 7.688512], [7.689959, 0.002831, 0.005463], [7.689959, 1.929576, 1.932208], [9.601637, 0.002831, 1.941143], [9.601637, 1.938511, 0.005463], [7.689959, 0.002831, 3.848359], [7.689959, 1.924139, 5.771913], [9.613512, 0.002831, 5.771913], [9.606558, 1.925721, 3.855314], [7.689959, 0.002831, 7.695467], [7.689959, 1.929576, 9.611618], [9.601637, 0.002831, 9.602683], [9.606558, 1.925721, 7.688512], [7.689959, 3.845727, 0.005463], [7.689959, 5.769281, 1.926771], [9.606558, 3.852682, 1.928353], [9.613512, 5.769281, 0.005463], [7.689959, 3.848383, 3.851015], [7.689959, 5.769281, 5.771913], [9.610857, 3.848383, 5.771913], [9.610857, 5.769281, 3.851015], [7.689959, 3.848383, 7.692811], [7.689959, 5.769281, 9.617055], [9.606558, 3.852682, 9.615473], [9.610857, 5.769281, 7.692811], [7.689959, 7.692835, 0.005463], [7.689959, 9.608986, 1.932208], [9.606558, 7.68588, 1.928353], [9.601637, 9.600051, 0.005463], [7.689959, 7.690179, 3.851015], [7.689959, 9.614423, 5.771913], [9.610857, 7.690179, 5.771913], [9.606558, 9.612841, 3.855314], [7.689959, 7.690179, 7.692811], [7.689959, 9.608986, 9.611618], [9.606558, 7.68588, 9.615473], [9.606558, 9.612841, 7.688512], [1.923509, 0.002831, 0.005463]]}}, {"cell": "clean Σ5(210) tilt boundary", "k_mesh": [4, 4, 2], "energy_eV": -1051473.5005912539, "stress_GPa": [[4.3526, 0.0093, -0.1325], [0.0093, 4.9771, -0.5506], [-0.1325, -0.5506, -0.8542]], "total_site_moment_bohr_magnetons": 0.0, "start_made_by": "relaxation in the learned potential PET-OMat", "start_angstrom": {"symbols": ["Ir", "Ir", "Ir", "Ir", "Ir", "Ir", "Ir", "Ir", "Ir", "Ir", "Ir", "Ir", "Ir", "Ir", "Ir", "Ir", "Ir", "Ir", "Ir", "Ir", "Ir", "Ir", "Ir", "Ir", "Ir", "Ir", "Ir", "Ir", "Ir", "Ir", "Ir", "Ir", "Ir", "Ir", "Ir", "Ir", "Ir", "Ir", "Ir", "Ir", "Ir", "Ir", "Ir", "Ir", "Ir", "Ir", "Ir", "Ir", "Ir", "Ir", "Ir", "Ir", "Ir", "Ir", "Ir", "Ir", "Ir", "Ir", "Ir", "Ir", "Ir", "Ir", "Ir", "Ir", "Ir", "Ir", "Ir", "Ir", "Ir", "Ir", "Ir", "Ir", "Ir", "Ir", "Ir", "Ir", "Ir", "Ir", "Ir", "Ir", "Ir", "Ir", "Ir", "Ir", "Ir", "Ir", "Ir", "Ir"], "cell": [[7.6886, 0.0, 0.0], [0.0, 8.596116, 0.0], [1.890114, -0.787977, 19.69206]], "positions": [[5.745089, 3.503248, 15.555771], [5.747424, 0.955729, 16.19717], [3.823644, 2.66085, 17.117439], [3.823365, 0.11737, 18.029207], [5.74536, 1.806899, 18.804414], [9.588914, -0.77176, 19.70333], [1.931605, 1.735617, 0.910186], [3.853599, 3.425146, 1.685393], [3.85332, 0.881667, 2.597161], [1.929541, 2.586787, 3.51743], [1.931875, 0.039269, 4.158829], [3.830864, 1.742707, 14.346239], [5.760221, 3.463011, 13.145209], [1.914911, 0.926556, 12.472252], [3.837182, 2.613787, 11.614304], [3.838353, 0.076797, 10.681749], [1.916332, 1.771258, 9.8573], [3.838612, 3.46572, 9.032851], [3.839782, 0.92873, 8.100296], [5.762053, 2.61596, 7.242348], [1.916743, 0.079505, 6.569391], [3.8461, 1.79981, 5.368361], [7.667239, 7.801306, 15.555771], [7.669574, 5.253787, 16.19717], [5.745794, 6.958908, 17.117439], [5.745515, 4.415428, 18.029207], [7.66751, 6.104957, 18.804414], [3.822464, 3.526299, 19.70333], [3.853755, 6.033675, 0.910186], [5.775749, 7.723204, 1.685393], [5.77547, 5.179725, 2.597161], [3.851691, 6.884845, 3.51743], [3.854025, 4.337327, 4.158829], [5.753014, 6.040765, 14.346239], [7.682371, 7.761069, 13.145209], [3.837061, 5.224614, 12.472252], [5.759332, 6.911845, 11.614304], [5.760503, 4.374855, 10.681749], [3.838482, 6.069316, 9.8573], [5.760762, 7.763778, 9.032851], [5.761932, 5.226788, 8.100296], [7.684203, 6.914018, 7.242348], [3.838893, 4.377563, 6.569391], [5.76825, 6.097868, 5.368361], [1.900789, 3.503248, 15.555771], [1.903124, 0.955729, 16.19717], [7.667944, 2.66085, 17.117439], [7.667665, 0.11737, 18.029207], [1.90106, 1.806899, 18.804414], [5.744614, -0.77176, 19.70333], [5.775905, 1.735617, 0.910186], [7.697899, 3.425146, 1.685393], [7.69762, 0.881667, 2.597161], [5.773841, 2.586787, 3.51743], [5.776175, 0.039269, 4.158829], [7.675164, 1.742707, 14.346239], [1.915921, 3.463011, 13.145209], [5.759211, 0.926556, 12.472252], [7.681482, 2.613787, 11.614304], [7.682653, 0.076797, 10.681749], [5.760632, 1.771258, 9.8573], [7.682912, 3.46572, 9.032851], [7.684082, 0.92873, 8.100296], [1.917753, 2.61596, 7.242348], [5.761043, 0.079505, 6.569391], [7.6904, 1.79981, 5.368361], [3.822939, 7.801306, 15.555771], [3.825274, 5.253787, 16.19717], [1.901494, 6.958908, 17.117439], [1.901215, 4.415428, 18.029207], [3.82321, 6.104957, 18.804414], [7.666764, 3.526299, 19.70333], [7.698055, 6.033675, 0.910186], [1.931449, 7.723204, 1.685393], [1.93117, 5.179725, 2.597161], [7.695991, 6.884845, 3.51743], [7.698325, 4.337327, 4.158829], [1.908714, 6.040765, 14.346239], [3.838071, 7.761069, 13.145209], [7.681361, 5.224614, 12.472252], [1.915032, 6.911845, 11.614304], [1.916203, 4.374855, 10.681749], [7.682782, 6.069316, 9.8573], [1.916462, 7.763778, 9.032851], [1.917632, 5.226788, 8.100296], [3.839903, 6.914018, 7.242348], [7.683193, 4.377563, 6.569391], [1.92395, 6.097868, 5.368361]]}, "relaxed_by_dft_angstrom": {"symbols": ["Ir", "Ir", "Ir", "Ir", "Ir", "Ir", "Ir", "Ir", "Ir", "Ir", "Ir", "Ir", "Ir", "Ir", "Ir", "Ir", "Ir", "Ir", "Ir", "Ir", "Ir", "Ir", "Ir", "Ir", "Ir", "Ir", "Ir", "Ir", "Ir", "Ir", "Ir", "Ir", "Ir", "Ir", "Ir", "Ir", "Ir", "Ir", "Ir", "Ir", "Ir", "Ir", "Ir", "Ir", "Ir", "Ir", "Ir", "Ir", "Ir", "Ir", "Ir", "Ir", "Ir", "Ir", "Ir", "Ir", "Ir", "Ir", "Ir", "Ir", "Ir", "Ir", "Ir", "Ir", "Ir", "Ir", "Ir", "Ir", "Ir", "Ir", "Ir", "Ir", "Ir", "Ir", "Ir", "Ir", "Ir", "Ir", "Ir", "Ir", "Ir", "Ir", "Ir", "Ir", "Ir", "Ir", "Ir", "Ir"], "cell": [[7.6886, 0.0, 0.0], [0.0, 8.596116, 0.0], [1.890114, -0.787977, 19.69206]], "positions": [[5.74507, 3.507151, 15.552543], [5.747005, 0.956034, 16.211395], [3.823816, 2.675228, 17.130633], [3.823173, 0.119091, 18.03017], [5.745044, 1.812595, 18.803664], [9.588914, -0.771759, 19.70333], [1.93192, 1.729922, 0.910936], [3.853791, 3.423425, 1.68443], [3.853148, 0.867288, 2.583967], [1.929959, 2.586482, 3.503205], [1.931894, 0.035366, 4.162057], [3.831095, 1.735178, 14.336162], [5.760134, 3.450643, 13.148311], [1.9144, 0.919624, 12.457436], [3.837119, 2.622709, 11.604818], [3.838188, 0.066675, 10.683471], [1.916332, 1.771258, 9.8573], [3.838776, 3.475842, 9.031129], [3.839846, 0.919807, 8.109782], [5.762564, 2.622892, 7.257164], [1.91683, 0.091873, 6.566289], [3.84587, 1.807338, 5.378438], [7.66722, 7.805209, 15.552543], [7.669155, 5.254092, 16.211395], [5.745966, 6.973286, 17.130633], [5.745323, 4.417149, 18.03017], [7.667194, 6.110653, 18.803664], [3.822464, 3.526299, 19.70333], [3.85407, 6.02798, 0.910936], [5.775941, 7.721483, 1.68443], [5.775298, 5.165346, 2.583967], [3.852109, 6.88454, 3.503205], [3.854044, 4.333424, 4.162057], [5.753245, 6.033236, 14.336162], [7.682284, 7.748701, 13.148311], [3.83655, 5.217682, 12.457436], [5.759269, 6.920767, 11.604818], [5.760338, 4.364733, 10.683471], [3.838482, 6.069316, 9.8573], [5.760926, 7.7739, 9.031129], [5.761996, 5.217865, 8.109782], [7.684714, 6.92095, 7.257164], [3.83898, 4.389931, 6.566289], [5.76802, 6.105396, 5.378438], [1.90077, 3.507151, 15.552543], [1.902705, 0.956034, 16.211395], [7.668116, 2.675228, 17.130633], [7.667473, 0.119091, 18.03017], [1.900744, 1.812595, 18.803664], [5.744614, -0.771759, 19.70333], [5.77622, 1.729922, 0.910936], [7.698091, 3.423425, 1.68443], [7.697448, 0.867288, 2.583967], [5.774259, 2.586482, 3.503205], [5.776194, 0.035366, 4.162057], [7.675395, 1.735178, 14.336162], [1.915834, 3.450643, 13.148311], [5.7587, 0.919624, 12.457436], [7.681419, 2.622709, 11.604818], [7.682488, 0.066675, 10.683471], [5.760632, 1.771258, 9.8573], [7.683076, 3.475842, 9.031129], [7.684146, 0.919807, 8.109782], [1.918264, 2.622892, 7.257164], [5.76113, 0.091873, 6.566289], [7.69017, 1.807338, 5.378438], [3.82292, 7.805209, 15.552543], [3.824855, 5.254092, 16.211395], [1.901666, 6.973286, 17.130633], [1.901023, 4.417149, 18.03017], [3.822894, 6.110653, 18.803664], [7.666764, 3.526299, 19.70333], [7.69837, 6.02798, 0.910936], [1.931641, 7.721483, 1.68443], [1.930998, 5.165346, 2.583967], [7.696409, 6.88454, 3.503205], [7.698344, 4.333424, 4.162057], [1.908945, 6.033236, 14.336162], [3.837984, 7.748701, 13.148311], [7.68085, 5.217682, 12.457436], [1.914969, 6.920767, 11.604818], [1.916038, 4.364733, 10.683471], [7.682782, 6.069316, 9.8573], [1.916626, 7.7739, 9.031129], [1.917696, 5.217865, 8.109782], [3.840414, 6.92095, 7.257164], [7.68328, 4.389931, 6.566289], [1.92372, 6.105396, 5.378438]]}}, {"cell": "Σ5(210) tilt boundary with one B", "site": "interstitial, 6 neighbours at 2.08–2.22 Å and the next at 3.41", "energy_from_the_grain_eV": -1.79, "k_mesh": [4, 4, 2], "energy_eV": -1051631.0140609937, "stress_GPa": [[3.0352, 0.0056, -0.1153], [0.0056, 3.4907, -0.3933], [-0.1153, -0.3933, -3.3414]], "total_site_moment_bohr_magnetons": 0.0, "start_made_by": "relaxation in the learned potential PET-OMat", "start_angstrom": {"symbols": ["Ir", "Ir", "Ir", "Ir", "Ir", "Ir", "Ir", "Ir", "Ir", "Ir", "Ir", "Ir", "Ir", "Ir", "Ir", "Ir", "Ir", "Ir", "Ir", "Ir", "Ir", "Ir", "Ir", "Ir", "Ir", "Ir", "Ir", "Ir", "Ir", "Ir", "Ir", "Ir", "Ir", "Ir", "Ir", "Ir", "Ir", "Ir", "Ir", "Ir", "Ir", "Ir", "Ir", "Ir", "Ir", "Ir", "Ir", "Ir", "Ir", "Ir", "Ir", "Ir", "Ir", "Ir", "Ir", "Ir", "Ir", "Ir", "Ir", "Ir", "Ir", "Ir", "Ir", "Ir", "Ir", "Ir", "Ir", "Ir", "Ir", "Ir", "Ir", "Ir", "Ir", "Ir", "Ir", "Ir", "Ir", "Ir", "Ir", "Ir", "Ir", "Ir", "Ir", "Ir", "Ir", "Ir", "Ir", "Ir", "B"], "cell": [[7.6886, 0.0, 0.0], [0.0, 8.596116, 0.0], [1.890114, -0.787977, 19.69206]], "positions": [[5.74471, 3.497622, 15.575023], [5.74515, 0.93298, 16.265356], [3.830994, 2.68281, 17.183437], [3.818058, 0.110784, 18.049398], [5.744209, 1.799128, 18.834551], [9.588462, -0.780188, 19.729369], [1.93313, 1.724009, 0.92922], [3.853728, 3.418264, 1.703314], [3.853469, 0.863799, 2.598571], [1.930467, 2.585191, 3.515443], [1.932573, 0.032142, 4.167766], [3.996243, 1.734481, 14.342847], [5.75997, 3.463288, 13.13618], [1.915989, 0.879754, 12.362932], [3.845554, 2.645733, 11.56236], [3.837337, 0.07634, 10.669539], [1.916949, 1.793228, 9.81966], [3.83997, 3.489289, 9.01389], [3.841665, 0.931726, 8.097796], [5.762883, 2.634041, 7.24337], [1.916631, 0.103602, 6.564021], [3.844554, 1.809826, 5.383053], [7.653026, 7.776542, 15.560834], [7.661781, 5.244246, 16.239243], [5.745376, 6.960541, 17.16074], [5.74495, 4.40652, 18.048251], [7.666876, 6.104627, 18.827021], [3.822205, 3.524234, 19.72998], [3.854128, 6.026284, 0.928318], [5.776607, 7.715907, 1.701299], [5.774095, 5.163749, 2.599564], [3.852552, 6.883512, 3.5155], [3.854295, 4.328922, 4.167882], [5.751677, 6.015078, 14.347711], [7.6738, 7.745215, 13.148796], [3.844692, 5.224006, 12.439496], [5.760387, 6.927175, 11.586099], [5.760793, 4.372855, 10.674154], [3.839621, 6.081615, 9.845806], [5.761616, 7.786198, 9.024371], [5.762302, 5.233269, 8.102571], [7.685503, 6.933093, 7.248359], [3.84209, 4.406372, 6.562998], [5.767339, 6.110547, 5.389238], [1.8981, 3.542624, 15.581092], [1.901313, 0.901762, 16.318182], [7.659141, 2.682063, 17.18509], [7.671163, 0.110313, 18.050079], [1.900126, 1.816301, 18.850923], [5.744149, -0.776943, 19.721847], [5.774918, 1.724148, 0.929493], [7.698243, 3.418882, 1.711271], [7.697709, 0.864124, 2.599867], [5.774849, 2.585198, 3.516136], [5.775985, 0.032467, 4.167711], [7.509495, 1.735077, 14.35233], [1.918544, 3.518613, 13.12983], [5.759472, 0.915085, 12.423442], [7.675571, 2.645459, 11.564079], [7.685143, 0.077103, 10.669909], [5.761255, 1.777615, 9.839227], [7.682737, 3.489154, 9.01506], [7.683152, 0.931669, 8.097778], [1.918644, 2.636438, 7.232771], [5.760967, 0.102052, 6.564337], [7.689983, 1.810115, 5.382898], [3.834957, 7.776079, 15.561124], [3.830074, 5.243575, 16.239315], [1.900884, 6.961507, 17.148156], [1.900605, 4.405542, 18.067056], [3.822152, 6.10453, 18.826792], [7.666229, 3.524253, 19.730449], [7.698237, 6.026623, 0.935653], [1.931152, 7.715935, 1.700688], [1.932858, 5.163679, 2.599246], [7.696969, 6.884434, 3.517377], [7.698717, 4.332189, 4.168969], [1.907488, 5.9925, 14.348725], [3.848152, 7.74533, 13.14943], [7.675274, 5.223287, 12.440345], [1.916192, 6.927956, 11.595858], [1.916762, 4.37354, 10.652968], [7.683029, 6.081507, 9.846165], [1.917144, 7.781261, 9.017249], [1.918112, 5.235106, 8.091268], [3.840211, 6.933326, 7.248121], [7.679722, 4.405143, 6.564044], [1.92268, 6.110171, 5.386061], [1.90827, 1.69169, 14.343846]]}, "relaxed_by_dft_angstrom": {"symbols": ["Ir", "Ir", "Ir", "Ir", "Ir", "Ir", "Ir", "Ir", "Ir", "Ir", "Ir", "Ir", "Ir", "Ir", "Ir", "Ir", "Ir", "Ir", "Ir", "Ir", "Ir", "Ir", "Ir", "Ir", "Ir", "Ir", "Ir", "Ir", "Ir", "Ir", "Ir", "Ir", "Ir", "Ir", "Ir", "Ir", "Ir", "Ir", "Ir", "Ir", "Ir", "Ir", "Ir", "Ir", "Ir", "Ir", "Ir", "Ir", "Ir", "Ir", "Ir", "Ir", "Ir", "Ir", "Ir", "Ir", "Ir", "Ir", "Ir", "Ir", "Ir", "Ir", "Ir", "Ir", "Ir", "Ir", "Ir", "Ir", "Ir", "Ir", "Ir", "Ir", "Ir", "Ir", "Ir", "Ir", "Ir", "Ir", "Ir", "Ir", "Ir", "Ir", "Ir", "Ir", "Ir", "Ir", "Ir", "Ir", "B"], "cell": [[7.6886, 0.0, 0.0], [0.0, 8.596116, 0.0], [1.890114, -0.787977, 19.69206]], "positions": [[5.745836, 3.479175, 15.577522], [5.746256, 0.920045, 16.264416], [3.82824, 2.673378, 17.180609], [3.815413, 0.104471, 18.042685], [5.74404, 1.791969, 18.835216], [9.588141, -0.78462, 19.729437], [1.932214, 1.71909, 0.926351], [3.853276, 3.413572, 1.700925], [3.852652, 0.860009, 2.597442], [1.930721, 2.580227, 3.514733], [1.9323, 0.026778, 4.168975], [3.991522, 1.724177, 14.35111], [5.759584, 3.470005, 13.135204], [1.915719, 0.891033, 12.38383], [3.844397, 2.652018, 11.560433], [3.834446, 0.087255, 10.677197], [1.917264, 1.801365, 9.824586], [3.840223, 3.498396, 9.011072], [3.841187, 0.939136, 8.099847], [5.763641, 2.641009, 7.244778], [1.917579, 0.113299, 6.565152], [3.845519, 1.813154, 5.384392], [7.64606, 7.756489, 15.561731], [7.66118, 5.231957, 16.24174], [5.745318, 6.949481, 17.163758], [5.744608, 4.401532, 18.045405], [7.667686, 6.095981, 18.83134], [3.82057, 3.519069, 19.731755], [3.854043, 6.020909, 0.925154], [5.776797, 7.711239, 1.703306], [5.773229, 5.159555, 2.599688], [3.851097, 6.879125, 3.514022], [3.853358, 4.322661, 4.167801], [5.752591, 6.000871, 14.349832], [7.670392, 7.745051, 13.152603], [3.841025, 5.228722, 12.434811], [5.75999, 6.930582, 11.584307], [5.761337, 4.384962, 10.674659], [3.838863, 6.089236, 9.841813], [5.761714, 7.795088, 9.025565], [5.762633, 5.24277, 8.103082], [7.68681, 6.94124, 7.245506], [3.843751, 4.416276, 6.562113], [5.768982, 6.114348, 5.389579], [1.898687, 3.550226, 15.577327], [1.90145, 0.898929, 16.300237], [7.662152, 2.672858, 17.182137], [7.673398, 0.103811, 18.043157], [1.900263, 1.806126, 18.84655], [5.743919, -0.782537, 19.721902], [5.774788, 1.719233, 0.926428], [7.697566, 3.41398, 1.710355], [7.697138, 0.859867, 2.597783], [5.772813, 2.580102, 3.514485], [5.775254, 0.027804, 4.169456], [7.513558, 1.723213, 14.356114], [1.918369, 3.541003, 13.134379], [5.758746, 0.920076, 12.417498], [7.675688, 2.651964, 11.562386], [7.688082, 0.087523, 10.677712], [5.761635, 1.787381, 9.837907], [7.683034, 3.497659, 9.01226], [7.684089, 0.938525, 8.100357], [1.918565, 2.643369, 7.234211], [5.761715, 0.110072, 6.565786], [7.690742, 1.812072, 5.382041], [3.843643, 7.75636, 15.56195], [3.83031, 5.231321, 16.240856], [1.900948, 6.955626, 17.147909], [1.900408, 4.398117, 18.067988], [3.821144, 6.09606, 18.830877], [7.667407, 3.519055, 19.73199], [7.697345, 6.021501, 0.936472], [1.929886, 7.710826, 1.701473], [1.932387, 5.159837, 2.597959], [7.696686, 6.880316, 3.518549], [7.698993, 4.323774, 4.16943], [1.908188, 6.021031, 14.354846], [3.852048, 7.745638, 13.153087], [7.679312, 5.228032, 12.435935], [1.915962, 6.939337, 11.592147], [1.916876, 4.38008, 10.6508], [7.683847, 6.089052, 9.84239], [1.917279, 7.791123, 9.01696], [1.918513, 5.243655, 8.088605], [3.839794, 6.94117, 7.244018], [7.679625, 4.415619, 6.563232], [1.922247, 6.112496, 5.388528], [1.90823, 1.701471, 14.345636]]}}, {"cell": "Σ5(210) tilt boundary with one B", "site": "interstitial, with the grains slid, 7 neighbours at 2.15–2.38 Å and the next at 2.84", "energy_from_the_grain_eV": -1.472, "k_mesh": [4, 4, 2], "energy_eV": -1051630.7295113662, "stress_GPa": [[3.6459, 0.0075, -0.1516], [0.0075, 4.377, -0.3092], [-0.1516, -0.3092, -2.2326]], "total_site_moment_bohr_magnetons": 0.0, "start_made_by": "relaxation in the learned potential PET-OMat", "start_angstrom": {"symbols": ["Ir", "Ir", "Ir", "Ir", "Ir", "Ir", "Ir", "Ir", "Ir", "Ir", "Ir", "Ir", "Ir", "Ir", "Ir", "Ir", "Ir", "Ir", "Ir", "Ir", "Ir", "Ir", "Ir", "Ir", "Ir", "Ir", "Ir", "Ir", "Ir", "Ir", "Ir", "Ir", "Ir", "Ir", "Ir", "Ir", "Ir", "Ir", "Ir", "Ir", "Ir", "Ir", "Ir", "Ir", "Ir", "Ir", "Ir", "Ir", "Ir", "Ir", "Ir", "Ir", "Ir", "Ir", "Ir", "Ir", "Ir", "Ir", "Ir", "Ir", "Ir", "Ir", "Ir", "Ir", "Ir", "Ir", "Ir", "Ir", "Ir", "Ir", "Ir", "Ir", "Ir", "Ir", "Ir", "Ir", "Ir", "Ir", "Ir", "Ir", "Ir", "Ir", "Ir", "Ir", "Ir", "Ir", "Ir", "Ir", "B"], "cell": [[7.6886, 0.0, 0.0], [0.0, 8.596116, 0.0], [1.890114, -0.787977, 19.69206]], "positions": [[6.566684, 3.928148, 15.258849], [6.591795, 1.320769, 16.489797], [4.698492, 3.094958, 17.143924], [4.698626, 0.478262, 18.06103], [6.622595, 2.247703, 18.94671], [10.460622, -0.371684, 19.723666], [2.806476, 2.136957, 0.925254], [4.727487, 3.860089, 1.820349], [4.725547, 1.237567, 2.585426], [2.805484, 3.007599, 3.497804], [2.803329, 0.410541, 4.430136], [2.807113, 1.256693, 14.020438], [4.706889, 3.026831, 13.358031], [0.862376, 0.417951, 12.465869], [2.780934, 2.200687, 11.565412], [2.784459, -0.429324, 10.752326], [0.864173, 1.279753, 9.92884], [2.788467, 3.051471, 8.998581], [2.789745, 0.420984, 8.151286], [4.708993, 2.196354, 7.484475], [0.871839, -0.366968, 6.269064], [4.72865, 2.175577, 5.074136], [8.5468, 8.236292, 15.253234], [8.540707, 5.636235, 16.47533], [6.618107, 7.381535, 17.134757], [6.631973, 4.783975, 18.034997], [8.541412, 6.540667, 18.941361], [4.697267, 3.930407, 19.718587], [4.727473, 6.431937, 0.926415], [6.650233, 8.156877, 1.821862], [6.649532, 5.538854, 2.594737], [4.726422, 7.305886, 3.495656], [4.724458, 4.709306, 4.433047], [4.707322, 5.56249, 14.029059], [6.626657, 7.312532, 13.365881], [2.769247, 4.717302, 12.494505], [4.707797, 6.491554, 11.573207], [4.708118, 3.871144, 10.757708], [2.788373, 5.575986, 9.931703], [4.710075, 7.348486, 8.994773], [4.710057, 4.71873, 8.153055], [6.630714, 6.492702, 7.484918], [2.794252, 3.931353, 6.266124], [6.649885, 6.475708, 5.072584], [2.837675, 3.926352, 15.253355], [2.802942, 1.317987, 16.490589], [8.544668, 3.085052, 17.063067], [8.541456, 0.487681, 18.061073], [2.771202, 2.247713, 18.946115], [6.622838, -0.371922, 19.72427], [6.650543, 2.137382, 0.928887], [8.573064, 3.859982, 1.820247], [8.57377, 1.237597, 2.58455], [6.649932, 3.007616, 3.494519], [6.647934, 0.412027, 4.42961], [6.608356, 1.256184, 14.020581], [0.862309, 3.016676, 13.452217], [4.706719, 0.409743, 12.473844], [6.635438, 2.200974, 11.565544], [6.63168, -0.429426, 10.752487], [4.708429, 1.280362, 9.933553], [6.631385, 3.051448, 8.999284], [6.630144, 0.420399, 8.15154], [0.864019, 2.197695, 7.485603], [4.718353, -0.367028, 6.268223], [8.571122, 2.173697, 5.074248], [4.700967, 8.20464, 15.255388], [4.696772, 5.625415, 16.480558], [2.780502, 7.380299, 17.135135], [2.763032, 4.784767, 18.035533], [4.697225, 6.540303, 18.938513], [8.54146, 3.933754, 19.743358], [8.573967, 6.432013, 0.926284], [2.806051, 8.156791, 1.822107], [2.805284, 5.535978, 2.58325], [8.573276, 7.305828, 3.495403], [8.571037, 4.708978, 4.431272], [0.864099, 5.58262, 14.042163], [2.787745, 7.313135, 13.36525], [6.64384, 4.717748, 12.494852], [0.863919, 6.490655, 11.570278], [0.864135, 3.878478, 10.730956], [6.628611, 5.575612, 9.932884], [0.865385, 7.347873, 8.995763], [0.865607, 4.720734, 8.137005], [2.786606, 6.494599, 7.485], [6.640559, 3.931708, 6.266208], [2.805751, 6.471721, 5.074669], [8.549577, 1.864614, 15.264318]]}, "relaxed_by_dft_angstrom": {"symbols": ["Ir", "Ir", "Ir", "Ir", "Ir", "Ir", "Ir", "Ir", "Ir", "Ir", "Ir", "Ir", "Ir", "Ir", "Ir", "Ir", "Ir", "Ir", "Ir", "Ir", "Ir", "Ir", "Ir", "Ir", "Ir", "Ir", "Ir", "Ir", "Ir", "Ir", "Ir", "Ir", "Ir", "Ir", "Ir", "Ir", "Ir", "Ir", "Ir", "Ir", "Ir", "Ir", "Ir", "Ir", "Ir", "Ir", "Ir", "Ir", "Ir", "Ir", "Ir", "Ir", "Ir", "Ir", "Ir", "Ir", "Ir", "Ir", "Ir", "Ir", "Ir", "Ir", "Ir", "Ir", "Ir", "Ir", "Ir", "Ir", "Ir", "Ir", "Ir", "Ir", "Ir", "Ir", "Ir", "Ir", "Ir", "Ir", "Ir", "Ir", "Ir", "Ir", "Ir", "Ir", "Ir", "Ir", "Ir", "Ir", "B"], "cell": [[7.6886, 0.0, 0.0], [0.0, 8.596116, 0.0], [1.890114, -0.787977, 19.69206]], "positions": [[6.563233, 3.921382, 15.251697], [6.588287, 1.300621, 16.475241], [4.697451, 3.065482, 17.141052], [4.697472, 0.476364, 18.071526], [6.619304, 2.227318, 18.946112], [10.458664, -0.380061, 19.724412], [2.805375, 2.130588, 0.924982], [4.727799, 3.846397, 1.82085], [4.724921, 1.241072, 2.597268], [2.803637, 2.984663, 3.497126], [2.802605, 0.4064, 4.412614], [2.809727, 1.267535, 14.036556], [4.707558, 3.043839, 13.339208], [0.863934, 0.449069, 12.466429], [2.784744, 2.19434, 11.575332], [2.783694, -0.406312, 10.748312], [0.865451, 1.304681, 9.925066], [2.788733, 3.048014, 9.008666], [2.792081, 0.44916, 8.153485], [4.710799, 2.216737, 7.467845], [0.871381, -0.368587, 6.287717], [4.727087, 2.154255, 5.067918], [8.546947, 8.242223, 15.25793], [8.540942, 5.627294, 16.457849], [6.615616, 7.351854, 17.13902], [6.629549, 4.785611, 18.047059], [8.540504, 6.524203, 18.940808], [4.69597, 3.924018, 19.718457], [4.728429, 6.425754, 0.925737], [6.648785, 8.141728, 1.82507], [6.649158, 5.542689, 2.609683], [4.724782, 7.282599, 3.495709], [4.721832, 4.705282, 4.413584], [4.708385, 5.571967, 14.042364], [6.625732, 7.331878, 13.341005], [2.771433, 4.746438, 12.502588], [4.708786, 6.486099, 11.586072], [4.708873, 3.897812, 10.754472], [2.786555, 5.599521, 9.930073], [4.711393, 7.343454, 9.008788], [4.711827, 4.746504, 8.157607], [6.630369, 6.512519, 7.467349], [2.794959, 3.92976, 6.28467], [6.649467, 6.45402, 5.067782], [2.842742, 3.921553, 15.249494], [2.804875, 1.29984, 16.474836], [8.541909, 3.052136, 17.062025], [8.540916, 0.486912, 18.076087], [2.773114, 2.227002, 18.945771], [6.622211, -0.380194, 19.725038], [6.649639, 2.134324, 0.93009], [8.570735, 3.846224, 1.820327], [8.572872, 1.24041, 2.595539], [6.64853, 2.986252, 3.495538], [6.64716, 0.407265, 4.411719], [6.6075, 1.267662, 14.037302], [0.863401, 3.030196, 13.43323], [4.70765, 0.439938, 12.478765], [6.633363, 2.194287, 11.57606], [6.6349, -0.406485, 10.749464], [4.709736, 1.300576, 9.930694], [6.633034, 3.047799, 9.011486], [6.631201, 0.449649, 8.154804], [0.86441, 2.219979, 7.467805], [4.719762, -0.366452, 6.281207], [8.571803, 2.151626, 5.067722], [4.702728, 8.176, 15.250292], [4.69684, 5.607304, 16.468691], [2.779831, 7.351567, 17.138962], [2.764479, 4.785973, 18.047151], [4.696499, 6.521751, 18.937873], [8.540337, 3.921773, 19.73505], [8.570829, 6.426275, 0.925491], [2.805391, 8.143158, 1.821705], [2.804504, 5.538258, 2.593607], [8.571657, 7.282804, 3.495834], [8.572076, 4.704641, 4.413415], [0.863987, 5.600911, 14.060137], [2.789506, 7.331696, 13.340465], [6.644186, 4.746725, 12.501991], [0.865076, 6.485241, 11.582316], [0.865835, 3.899239, 10.734615], [6.632888, 5.598336, 9.931859], [0.866168, 7.343393, 9.003691], [0.867182, 4.74903, 8.139453], [2.789297, 6.513189, 7.46718], [6.64037, 3.930172, 6.283498], [2.804862, 6.450902, 5.068623], [8.546818, 1.882311, 15.254463]]}}, {"cell": "clean Σ9(221) tilt boundary", "k_mesh": [4, 4, 2], "energy_eV": -1147066.0286513057, "stress_GPa": [[1.8334, -0.0, -0.0], [-0.0, 0.2645, -0.0], [-0.0, -0.0, -0.5815]], "total_site_moment_bohr_magnetons": 0.0, "start_made_by": "relaxation in the learned potential PET-OMat", "start_angstrom": {"symbols": ["Ir", "Ir", "Ir", "Ir", "Ir", "Ir", "Ir", "Ir", "Ir", "Ir", "Ir", "Ir", "Ir", "Ir", "Ir", "Ir", "Ir", "Ir", "Ir", "Ir", "Ir", "Ir", "Ir", "Ir", "Ir", "Ir", "Ir", "Ir", "Ir", "Ir", "Ir", "Ir", "Ir", "Ir", "Ir", "Ir", "Ir", "Ir", "Ir", "Ir", "Ir", "Ir", "Ir", "Ir", "Ir", "Ir", "Ir", "Ir", "Ir", "Ir", "Ir", "Ir", "Ir", "Ir", "Ir", "Ir", "Ir", "Ir", "Ir", "Ir", "Ir", "Ir", "Ir", "Ir", "Ir", "Ir", "Ir", "Ir", "Ir", "Ir", "Ir", "Ir", "Ir", "Ir", "Ir", "Ir", "Ir", "Ir", "Ir", "Ir", "Ir", "Ir", "Ir", "Ir", "Ir", "Ir", "Ir", "Ir", "Ir", "Ir", "Ir", "Ir", "Ir", "Ir", "Ir", "Ir"], "cell": [[8.154992, 0.0, -0.0], [-0.0, 8.154992, -0.0], [0.0, 0.0, 21.099792]], "positions": [[0.678684, 7.547526, 16.382604], [2.037849, 1.568102, 17.001145], [0.678684, 3.905621, 17.550378], [2.037849, 6.122814, 18.220064], [0.678684, 0.233562, 18.90288], [2.037849, 2.520916, 19.515899], [0.678684, 4.768518, 20.141892], [2.037849, 7.015633, 20.797578], [0.678684, 1.164961, 0.329285], [2.037849, 3.412075, 0.98497], [0.678684, 5.659678, 1.610963], [2.037849, 7.947032, 2.223982], [0.678684, 2.05778, 2.906798], [2.037849, 4.274973, 3.576485], [0.678684, 6.612492, 4.125717], [2.037849, 0.633068, 4.744258], [2.037849, 3.47003, 15.294155], [0.678684, 5.645598, 14.675613], [2.037849, 7.983117, 14.126381], [0.678684, 2.045318, 13.456694], [2.037849, 4.311058, 12.773879], [0.678684, 6.598411, 12.160859], [2.037849, 0.691023, 11.534866], [0.678684, 2.938137, 10.879181], [2.037849, 5.242457, 10.247682], [0.678684, 7.489571, 9.591996], [2.037849, 1.582182, 8.966003], [0.678684, 3.869536, 8.352984], [2.037849, 6.135276, 7.670168], [0.678684, 0.197477, 7.000481], [2.037849, 2.534996, 6.451249], [0.678684, 4.710563, 5.832708], [3.397014, 7.547526, 16.382604], [4.75618, 1.568102, 17.001145], [3.397014, 3.905621, 17.550378], [4.75618, 6.122814, 18.220064], [3.397014, 0.233562, 18.90288], [4.75618, 2.520916, 19.515899], [3.397014, 4.768518, 20.141892], [4.75618, 7.015633, 20.797578], [3.397014, 1.164961, 0.329285], [4.75618, 3.412075, 0.98497], [3.397014, 5.659678, 1.610963], [4.75618, 7.947032, 2.223982], [3.397014, 2.05778, 2.906798], [4.75618, 4.274973, 3.576485], [3.397014, 6.612492, 4.125717], [4.75618, 0.633068, 4.744258], [4.75618, 3.47003, 15.294155], [3.397014, 5.645598, 14.675613], [4.75618, 7.983117, 14.126381], [3.397014, 2.045318, 13.456694], [4.75618, 4.311058, 12.773879], [3.397014, 6.598411, 12.160859], [4.75618, 0.691023, 11.534866], [3.397014, 2.938137, 10.879181], [4.75618, 5.242457, 10.247682], [3.397014, 7.489571, 9.591996], [4.75618, 1.582182, 8.966003], [3.397014, 3.869536, 8.352984], [4.75618, 6.135276, 7.670168], [3.397014, 0.197477, 7.000481], [4.75618, 2.534996, 6.451249], [3.397014, 4.710563, 5.832708], [6.115345, 7.547526, 16.382604], [7.47451, 1.568102, 17.001145], [6.115345, 3.905621, 17.550378], [7.47451, 6.122814, 18.220064], [6.115345, 0.233562, 18.90288], [7.47451, 2.520916, 19.515899], [6.115345, 4.768518, 20.141892], [7.47451, 7.015633, 20.797578], [6.115345, 1.164961, 0.329285], [7.47451, 3.412075, 0.98497], [6.115345, 5.659678, 1.610963], [7.47451, 7.947032, 2.223982], [6.115345, 2.05778, 2.906798], [7.47451, 4.274973, 3.576485], [6.115345, 6.612492, 4.125717], [7.47451, 0.633068, 4.744258], [7.47451, 3.47003, 15.294155], [6.115345, 5.645598, 14.675613], [7.47451, 7.983117, 14.126381], [6.115345, 2.045318, 13.456694], [7.47451, 4.311058, 12.773879], [6.115345, 6.598411, 12.160859], [7.47451, 0.691023, 11.534866], [6.115345, 2.938137, 10.879181], [7.47451, 5.242457, 10.247682], [6.115345, 7.489571, 9.591996], [7.47451, 1.582182, 8.966003], [6.115345, 3.869536, 8.352984], [7.47451, 6.135276, 7.670168], [6.115345, 0.197477, 7.000481], [7.47451, 2.534996, 6.451249], [6.115345, 4.710563, 5.832708]]}, "relaxed_by_dft_angstrom": {"symbols": ["Ir", "Ir", "Ir", "Ir", "Ir", "Ir", "Ir", "Ir", "Ir", "Ir", "Ir", "Ir", "Ir", "Ir", "Ir", "Ir", "Ir", "Ir", "Ir", "Ir", "Ir", "Ir", "Ir", "Ir", "Ir", "Ir", "Ir", "Ir", "Ir", "Ir", "Ir", "Ir", "Ir", "Ir", "Ir", "Ir", "Ir", "Ir", "Ir", "Ir", "Ir", "Ir", "Ir", "Ir", "Ir", "Ir", "Ir", "Ir", "Ir", "Ir", "Ir", "Ir", "Ir", "Ir", "Ir", "Ir", "Ir", "Ir", "Ir", "Ir", "Ir", "Ir", "Ir", "Ir", "Ir", "Ir", "Ir", "Ir", "Ir", "Ir", "Ir", "Ir", "Ir", "Ir", "Ir", "Ir", "Ir", "Ir", "Ir", "Ir", "Ir", "Ir", "Ir", "Ir", "Ir", "Ir", "Ir", "Ir", "Ir", "Ir", "Ir", "Ir", "Ir", "Ir", "Ir", "Ir"], "cell": [[8.154992, 0.0, 0.0], [0.0, 8.154992, 0.0], [0.0, 0.0, 21.099792]], "positions": [[0.678684, 7.545888, 16.38492], [2.037849, 1.570684, 17.001406], [0.678684, 3.912919, 17.555837], [2.037849, 6.133328, 18.237597], [0.678684, 0.245421, 18.905398], [2.037849, 2.519576, 19.513213], [0.678684, 4.77002, 20.144828], [2.037849, 7.016906, 20.796733], [0.678684, 1.163688, 0.330129], [2.037849, 3.410573, 0.982035], [0.678684, 5.661018, 1.613649], [2.037849, 7.935173, 2.221464], [0.678684, 2.047265, 2.889265], [2.037849, 4.267675, 3.571025], [0.678684, 6.609909, 4.125457], [2.037849, 0.634706, 4.741943], [2.037849, 3.468392, 15.291839], [0.678684, 5.64818, 14.675353], [2.037849, 7.990415, 14.120921], [0.678684, 2.055832, 13.439161], [2.037849, 4.322917, 12.77136], [0.678684, 6.597072, 12.163545], [2.037849, 0.692524, 11.531931], [0.678684, 2.93941, 10.880025], [2.037849, 5.241184, 10.246837], [0.678684, 7.488069, 9.594932], [2.037849, 1.583522, 8.963317], [0.678684, 3.857677, 8.355502], [2.037849, 6.124761, 7.687701], [0.678684, 0.190179, 7.005941], [2.037849, 2.532413, 6.45151], [0.678684, 4.712202, 5.835024], [3.397014, 7.545888, 16.38492], [4.75618, 1.570684, 17.001406], [3.397014, 3.912919, 17.555837], [4.75618, 6.133328, 18.237597], [3.397014, 0.245421, 18.905398], [4.75618, 2.519576, 19.513213], [3.397014, 4.77002, 20.144828], [4.75618, 7.016906, 20.796733], [3.397014, 1.163688, 0.330129], [4.75618, 3.410573, 0.982035], [3.397014, 5.661018, 1.613649], [4.75618, 7.935173, 2.221464], [3.397014, 2.047265, 2.889265], [4.75618, 4.267675, 3.571025], [3.397014, 6.609909, 4.125457], [4.75618, 0.634706, 4.741943], [4.75618, 3.468392, 15.291839], [3.397014, 5.64818, 14.675353], [4.75618, 7.990415, 14.120921], [3.397014, 2.055832, 13.439161], [4.75618, 4.322917, 12.77136], [3.397014, 6.597072, 12.163545], [4.75618, 0.692524, 11.531931], [3.397014, 2.93941, 10.880025], [4.75618, 5.241184, 10.246837], [3.397014, 7.488069, 9.594932], [4.75618, 1.583522, 8.963317], [3.397014, 3.857677, 8.355502], [4.75618, 6.124761, 7.687701], [3.397014, 0.190179, 7.005941], [4.75618, 2.532413, 6.45151], [3.397014, 4.712202, 5.835024], [6.115345, 7.545888, 16.38492], [7.47451, 1.570684, 17.001406], [6.115345, 3.912919, 17.555837], [7.47451, 6.133328, 18.237597], [6.115345, 0.245421, 18.905398], [7.47451, 2.519576, 19.513213], [6.115345, 4.77002, 20.144828], [7.47451, 7.016906, 20.796733], [6.115345, 1.163688, 0.330129], [7.47451, 3.410573, 0.982035], [6.115345, 5.661018, 1.613649], [7.47451, 7.935173, 2.221464], [6.115345, 2.047265, 2.889265], [7.47451, 4.267675, 3.571025], [6.115345, 6.609909, 4.125457], [7.47451, 0.634706, 4.741943], [7.47451, 3.468392, 15.291839], [6.115345, 5.64818, 14.675353], [7.47451, 7.990415, 14.120921], [6.115345, 2.055832, 13.439161], [7.47451, 4.322917, 12.77136], [6.115345, 6.597072, 12.163545], [7.47451, 0.692524, 11.531931], [6.115345, 2.93941, 10.880025], [7.47451, 5.241184, 10.246837], [6.115345, 7.488069, 9.594932], [7.47451, 1.583522, 8.963317], [6.115345, 3.857677, 8.355502], [7.47451, 6.124761, 7.687701], [6.115345, 0.190179, 7.005941], [7.47451, 2.532413, 6.45151], [6.115345, 4.712202, 5.835024]]}}, {"cell": "Σ9(221) tilt boundary with one B", "site": "interstitial, with like sites only 2.72 Å apart, 8 neighbours at 2.09–2.61 Å and the next at 3.40", "energy_from_the_grain_eV": -1.734, "k_mesh": [4, 4, 2], "energy_eV": -1147223.512404846, "stress_GPa": [[1.127, -0.0, -0.0], [-0.0, -0.6331, 0.2305], [-0.0, 0.2305, -2.1859]], "total_site_moment_bohr_magnetons": 0.0, "start_made_by": "relaxation in the learned potential PET-OMat", "start_angstrom": {"symbols": ["Ir", "Ir", "Ir", "Ir", "Ir", "Ir", "Ir", "Ir", "Ir", "Ir", "Ir", "Ir", "Ir", "Ir", "Ir", "Ir", "Ir", "Ir", "Ir", "Ir", "Ir", "Ir", "Ir", "Ir", "Ir", "Ir", "Ir", "Ir", "Ir", "Ir", "Ir", "Ir", "Ir", "Ir", "Ir", "Ir", "Ir", "Ir", "Ir", "Ir", "Ir", "Ir", "Ir", "Ir", "Ir", "Ir", "Ir", "Ir", "Ir", "Ir", "Ir", "Ir", "Ir", "Ir", "Ir", "Ir", "Ir", "Ir", "Ir", "Ir", "Ir", "Ir", "Ir", "Ir", "Ir", "Ir", "Ir", "Ir", "Ir", "Ir", "Ir", "Ir", "Ir", "Ir", "Ir", "Ir", "Ir", "Ir", "Ir", "Ir", "Ir", "Ir", "Ir", "Ir", "Ir", "Ir", "Ir", "Ir", "Ir", "Ir", "Ir", "Ir", "Ir", "Ir", "Ir", "Ir", "B"], "cell": [[8.154992, 0.0, 0.0], [0.0, 8.154992, 0.0], [0.0, 0.0, 21.099792]], "positions": [[0.679158, 7.557806, 16.387584], [2.038243, 1.579655, 17.003473], [0.679158, 3.929907, 17.548781], [2.038278, 6.147006, 18.235516], [0.679158, 0.257836, 18.902297], [2.039067, 2.534852, 19.50704], [0.679158, 4.785532, 20.137195], [2.036542, 7.031498, 20.790135], [0.679158, 1.18457, 0.313904], [2.036094, 3.426818, 0.972312], [0.679158, 5.675542, 1.604646], [2.037755, 7.954434, 2.20826], [0.679158, 2.065394, 2.882473], [2.041997, 4.288059, 3.554237], [0.679158, 6.623215, 4.126233], [2.022308, 0.659435, 4.735906], [2.037762, 3.464444, 15.295222], [0.679158, 5.645589, 14.694019], [2.037898, 7.98687, 14.129655], [0.679158, 2.049499, 13.449174], [2.038018, 4.318914, 12.787018], [0.679158, 6.591127, 12.181953], [2.038736, 0.682774, 11.544131], [0.679158, 2.934797, 10.901566], [2.037737, 5.234966, 10.267318], [0.679158, 7.479745, 9.609057], [2.035016, 1.579036, 8.989279], [0.679158, 3.852417, 8.372679], [2.018998, 6.108934, 7.706557], [0.679158, 0.186935, 7.01615], [2.039666, 2.519893, 6.482118], [0.679158, 4.697878, 5.832827], [3.397731, 7.559354, 16.387428], [4.756654, 1.579384, 17.006041], [3.396778, 3.927786, 17.551574], [4.756654, 6.14793, 18.235171], [3.397006, 0.258803, 18.903014], [4.756654, 2.534159, 19.509163], [3.397042, 4.782105, 20.134336], [4.756654, 7.0306, 20.788147], [3.395208, 1.178636, 0.325418], [4.756654, 3.426033, 0.975137], [3.401156, 5.673529, 1.589724], [4.756654, 7.954596, 2.187626], [3.39122, 2.05922, 2.881678], [4.756654, 4.2733, 3.559884], [3.366575, 6.600326, 4.102376], [4.756654, 0.709596, 4.72644], [4.756654, 3.465312, 15.297954], [3.396118, 5.646974, 14.696086], [4.756654, 7.983336, 14.125561], [3.397032, 2.047399, 13.451388], [4.756654, 4.311753, 12.803092], [3.396444, 6.591535, 12.179247], [4.756654, 0.684154, 11.541229], [3.397275, 2.9342, 10.898449], [4.756654, 5.221648, 10.299414], [3.398733, 7.469816, 9.611481], [4.756654, 1.579589, 8.982895], [3.398601, 3.857303, 8.383878], [4.756654, 6.112088, 7.698277], [3.383493, 0.209361, 7.029369], [4.756654, 2.54332, 6.48135], [3.379437, 4.682729, 5.838081], [6.115576, 7.559354, 16.387428], [7.475064, 1.579655, 17.003473], [6.116529, 3.927786, 17.551574], [7.475029, 6.147006, 18.235516], [6.116302, 0.258803, 18.903014], [7.47424, 2.534852, 19.50704], [6.116265, 4.782105, 20.134336], [7.476765, 7.031498, 20.790135], [6.118099, 1.178636, 0.325418], [7.477213, 3.426818, 0.972312], [6.112151, 5.673529, 1.589724], [7.475552, 7.954434, 2.20826], [6.122087, 2.05922, 2.881678], [7.47131, 4.288059, 3.554237], [6.146732, 6.600326, 4.102376], [7.490999, 0.659435, 4.735906], [7.475545, 3.464444, 15.295222], [6.11719, 5.646974, 14.696086], [7.475409, 7.98687, 14.129655], [6.116275, 2.047399, 13.451388], [7.475289, 4.318914, 12.787018], [6.116863, 6.591535, 12.179247], [7.474571, 0.682774, 11.544131], [6.116032, 2.9342, 10.898449], [7.47557, 5.234966, 10.267318], [6.114574, 7.469816, 9.611481], [7.478291, 1.579036, 8.989279], [6.114706, 3.857303, 8.383878], [7.494309, 6.108934, 7.706557], [6.129814, 0.209361, 7.029369], [7.473642, 2.519893, 6.482118], [6.13387, 4.682729, 5.838081], [4.756654, 6.891071, 5.739334]]}, "relaxed_by_dft_angstrom": {"symbols": ["Ir", "Ir", "Ir", "Ir", "Ir", "Ir", "Ir", "Ir", "Ir", "Ir", "Ir", "Ir", "Ir", "Ir", "Ir", "Ir", "Ir", "Ir", "Ir", "Ir", "Ir", "Ir", "Ir", "Ir", "Ir", "Ir", "Ir", "Ir", "Ir", "Ir", "Ir", "Ir", "Ir", "Ir", "Ir", "Ir", "Ir", "Ir", "Ir", "Ir", "Ir", "Ir", "Ir", "Ir", "Ir", "Ir", "Ir", "Ir", "Ir", "Ir", "Ir", "Ir", "Ir", "Ir", "Ir", "Ir", "Ir", "Ir", "Ir", "Ir", "Ir", "Ir", "Ir", "Ir", "Ir", "Ir", "Ir", "Ir", "Ir", "Ir", "Ir", "Ir", "Ir", "Ir", "Ir", "Ir", "Ir", "Ir", "Ir", "Ir", "Ir", "Ir", "Ir", "Ir", "Ir", "Ir", "Ir", "Ir", "Ir", "Ir", "Ir", "Ir", "Ir", "Ir", "Ir", "Ir", "B"], "cell": [[8.154992, 0.0, 0.0], [0.0, 8.154992, 0.0], [0.0, 0.0, 21.099792]], "positions": [[0.679158, 7.558422, 16.387224], [2.038556, 1.579886, 17.002629], [0.679158, 3.930748, 17.548793], [2.038003, 6.145611, 18.235435], [0.679158, 0.256244, 18.901078], [2.039057, 2.53428, 19.507066], [0.679158, 4.784611, 20.137822], [2.037094, 7.03143, 20.788107], [0.679158, 1.182829, 0.313393], [2.036309, 3.425124, 0.975228], [0.679158, 5.678406, 1.601657], [2.043572, 7.953378, 2.210454], [0.679158, 2.06848, 2.881241], [2.044999, 4.293178, 3.552351], [0.679158, 6.626155, 4.118598], [2.021047, 0.661692, 4.733949], [2.035318, 3.466093, 15.295495], [0.679158, 5.646349, 14.692122], [2.037779, 7.985439, 14.12994], [0.679158, 2.046701, 13.452607], [2.039415, 4.317227, 12.787713], [0.679158, 6.589875, 12.18047], [2.039021, 0.683727, 11.546055], [0.679158, 2.937866, 10.9051], [2.039601, 5.235031, 10.266334], [0.679158, 7.480989, 9.61073], [2.034997, 1.57874, 8.993024], [0.679158, 3.849936, 8.374811], [2.014871, 6.112913, 7.705415], [0.679158, 0.181864, 7.014267], [2.040007, 2.517934, 6.484331], [0.679158, 4.700581, 5.832213], [3.396596, 7.558734, 16.38867], [4.756654, 1.576902, 17.004248], [3.394985, 3.927002, 17.549591], [4.756654, 6.145443, 18.230731], [3.397069, 0.258183, 18.903277], [4.756654, 2.533545, 19.508494], [3.397892, 4.780022, 20.131374], [4.756654, 7.029056, 20.787775], [3.393548, 1.180494, 0.323142], [4.756654, 3.426343, 0.972103], [3.401834, 5.674155, 1.587051], [4.756654, 7.963519, 2.190445], [3.390128, 2.058529, 2.88475], [4.756654, 4.282826, 3.550442], [3.369954, 6.600613, 4.110919], [4.756654, 0.70923, 4.734702], [4.756654, 3.465833, 15.300198], [3.396145, 5.645836, 14.695991], [4.756654, 7.980548, 14.127191], [3.39712, 2.04483, 13.454615], [4.756654, 4.309075, 12.806896], [3.397277, 6.591277, 12.177207], [4.756654, 0.68513, 11.545557], [3.397084, 2.935276, 10.89781], [4.756654, 5.221145, 10.298263], [3.399046, 7.471392, 9.612003], [4.756654, 1.579313, 8.991476], [3.398905, 3.859403, 8.381201], [4.756654, 6.116188, 7.67458], [3.37687, 0.209376, 7.030888], [4.756654, 2.539867, 6.485665], [3.373192, 4.675925, 5.840626], [6.116712, 7.558734, 16.38867], [7.474752, 1.579886, 17.002629], [6.118322, 3.927002, 17.549591], [7.475304, 6.145611, 18.235435], [6.116239, 0.258183, 18.903277], [7.47425, 2.53428, 19.507066], [6.115416, 4.780022, 20.131374], [7.476214, 7.03143, 20.788107], [6.11976, 1.180494, 0.323142], [7.476999, 3.425124, 0.975228], [6.111473, 5.674155, 1.587051], [7.469735, 7.953378, 2.210454], [6.12318, 2.058529, 2.88475], [7.468309, 4.293178, 3.552351], [6.143353, 6.600613, 4.110919], [7.49226, 0.661692, 4.733949], [7.477989, 3.466093, 15.295495], [6.117162, 5.645836, 14.695991], [7.475529, 7.985439, 14.12994], [6.116187, 2.04483, 13.454615], [7.473892, 4.317227, 12.787713], [6.11603, 6.591277, 12.177207], [7.474286, 0.683727, 11.546055], [6.116223, 2.935276, 10.89781], [7.473707, 5.235031, 10.266334], [6.114262, 7.471392, 9.612003], [7.478311, 1.57874, 8.993024], [6.114403, 3.859403, 8.381201], [7.498436, 6.112913, 7.705415], [6.136438, 0.209376, 7.030888], [7.4733, 2.517934, 6.484331], [6.140116, 4.675925, 5.840626], [4.756654, 6.88951, 5.734491]]}}, {"cell": "Σ9(221) tilt boundary with one B", "site": "interstitial, with like sites only 2.72 Å apart, 5 neighbours at 2.03–2.17 Å and the next at 2.93", "energy_from_the_grain_eV": -1.594, "k_mesh": [4, 4, 2], "energy_eV": -1147223.3610983235, "stress_GPa": [[0.7504, -0.0, -0.0], [-0.0, -1.2806, -0.0631], [-0.0, -0.0631, -2.5608]], "total_site_moment_bohr_magnetons": 0.0, "start_made_by": "relaxation in the learned potential PET-OMat", "start_angstrom": {"symbols": ["Ir", "Ir", "Ir", "Ir", "Ir", "Ir", "Ir", "Ir", "Ir", "Ir", "Ir", "Ir", "Ir", "Ir", "Ir", "Ir", "Ir", "Ir", "Ir", "Ir", "Ir", "Ir", "Ir", "Ir", "Ir", "Ir", "Ir", "Ir", "Ir", "Ir", "Ir", "Ir", "Ir", "Ir", "Ir", "Ir", "Ir", "Ir", "Ir", "Ir", "Ir", "Ir", "Ir", "Ir", "Ir", "Ir", "Ir", "Ir", "Ir", "Ir", "Ir", "Ir", "Ir", "Ir", "Ir", "Ir", "Ir", "Ir", "Ir", "Ir", "Ir", "Ir", "Ir", "Ir", "Ir", "Ir", "Ir", "Ir", "Ir", "Ir", "Ir", "Ir", "Ir", "Ir", "Ir", "Ir", "Ir", "Ir", "Ir", "Ir", "Ir", "Ir", "Ir", "Ir", "Ir", "Ir", "Ir", "Ir", "Ir", "Ir", "Ir", "Ir", "Ir", "Ir", "Ir", "Ir", "B"], "cell": [[8.154992, 0.0, 0.0], [0.0, 8.154992, 0.0], [0.0, 0.0, 21.099792]], "positions": [[0.675854, 7.548276, 16.391968], [2.035011, 1.570981, 16.993655], [0.675854, 3.912871, 17.556061], [2.036387, 6.136784, 18.234085], [0.675854, 0.249586, 18.901915], [2.036127, 2.518413, 19.504888], [0.675854, 4.763896, 20.120025], [2.036893, 7.019999, 20.785198], [0.675854, 1.164757, 0.325022], [2.036531, 3.409786, 0.969712], [0.675854, 5.652523, 1.562406], [2.034073, 7.93286, 2.208712], [0.675854, 2.046422, 2.881062], [2.045202, 4.274141, 3.53473], [0.675854, 6.612876, 4.074236], [2.052695, 0.657715, 4.736605], [2.035548, 3.47726, 15.299486], [0.675854, 5.656347, 14.690922], [2.035397, 8.002054, 14.137517], [0.675854, 2.061751, 13.450063], [2.03497, 4.329167, 12.793937], [0.675854, 6.606624, 12.183128], [2.038881, 0.699465, 11.54871], [0.675854, 2.951415, 10.89971], [2.029172, 5.242464, 10.281425], [0.675854, 7.49625, 9.640242], [2.048964, 1.598506, 9.00451], [0.675854, 3.849855, 8.385096], [2.082786, 6.117018, 7.71864], [0.675854, 0.306137, 7.073445], [2.056858, 2.523031, 6.488866], [0.675854, 4.600995, 5.770356], [3.395224, 7.548945, 16.390647], [4.75335, 1.573348, 16.993496], [3.394505, 3.914174, 17.55707], [4.75335, 6.135038, 18.235038], [3.394299, 0.250106, 18.899346], [4.75335, 2.522044, 19.505746], [3.394679, 4.770131, 20.137114], [4.75335, 7.019984, 20.783862], [3.395934, 1.164175, 0.320342], [4.75335, 3.404061, 0.976723], [3.394739, 5.662816, 1.597089], [4.75335, 7.937494, 2.207732], [3.389915, 2.046288, 2.885258], [4.75335, 4.274186, 3.548066], [3.403054, 6.611029, 4.106797], [4.75335, 0.640662, 4.739171], [4.75335, 3.479923, 15.300621], [3.393869, 5.656684, 14.688539], [4.75335, 8.002398, 14.134636], [3.394623, 2.062674, 13.453888], [4.75335, 4.335325, 12.790641], [3.395643, 6.606952, 12.181886], [4.75335, 0.694882, 11.543014], [3.40211, 2.9547, 10.908508], [4.75335, 5.248915, 10.269323], [3.388744, 7.488358, 9.607089], [4.75335, 1.595596, 8.991777], [3.39093, 3.870005, 8.373951], [4.75335, 6.125132, 7.686268], [3.413717, 0.204768, 7.020983], [4.75335, 2.524501, 6.477509], [3.410268, 4.700432, 5.823423], [6.111475, 7.548945, 16.390647], [7.471688, 1.570981, 16.993655], [6.112195, 3.914174, 17.55707], [7.470312, 6.136784, 18.234085], [6.1124, 0.250106, 18.899346], [7.470573, 2.518413, 19.504888], [6.11202, 4.770131, 20.137114], [7.469806, 7.019999, 20.785198], [6.110766, 1.164175, 0.320342], [7.470168, 3.409786, 0.969712], [6.11196, 5.662816, 1.597089], [7.472626, 7.93286, 2.208712], [6.116785, 2.046288, 2.885258], [7.461497, 4.274141, 3.53473], [6.103646, 6.611029, 4.106797], [7.454004, 0.657715, 4.736605], [7.471151, 3.47726, 15.299486], [6.11283, 5.656684, 14.688539], [7.471302, 8.002054, 14.137517], [6.112076, 2.062674, 13.453888], [7.47173, 4.329167, 12.793937], [6.111057, 6.606952, 12.181886], [7.467819, 0.699465, 11.54871], [6.104589, 2.9547, 10.908508], [7.477527, 5.242464, 10.281425], [6.117956, 7.488358, 9.607089], [7.457735, 1.598506, 9.00451], [6.11577, 3.870005, 8.373951], [7.423914, 6.117018, 7.71864], [6.092983, 0.204768, 7.020983], [7.449841, 2.523031, 6.488866], [6.096432, 4.700432, 5.823423], [0.675854, 6.650048, 6.147957]]}, "relaxed_by_dft_angstrom": {"symbols": ["Ir", "Ir", "Ir", "Ir", "Ir", "Ir", "Ir", "Ir", "Ir", "Ir", "Ir", "Ir", "Ir", "Ir", "Ir", "Ir", "Ir", "Ir", "Ir", "Ir", "Ir", "Ir", "Ir", "Ir", "Ir", "Ir", "Ir", "Ir", "Ir", "Ir", "Ir", "Ir", "Ir", "Ir", "Ir", "Ir", "Ir", "Ir", "Ir", "Ir", "Ir", "Ir", "Ir", "Ir", "Ir", "Ir", "Ir", "Ir", "Ir", "Ir", "Ir", "Ir", "Ir", "Ir", "Ir", "Ir", "Ir", "Ir", "Ir", "Ir", "Ir", "Ir", "Ir", "Ir", "Ir", "Ir", "Ir", "Ir", "Ir", "Ir", "Ir", "Ir", "Ir", "Ir", "Ir", "Ir", "Ir", "Ir", "Ir", "Ir", "Ir", "Ir", "Ir", "Ir", "Ir", "Ir", "Ir", "Ir", "Ir", "Ir", "Ir", "Ir", "Ir", "Ir", "Ir", "Ir", "B"], "cell": [[8.154992, 0.0, 0.0], [0.0, 8.154992, 0.0], [0.0, 0.0, 21.099792]], "positions": [[0.675854, 7.550501, 16.391527], [2.034581, 1.571336, 16.995785], [0.675854, 3.914182, 17.552975], [2.037115, 6.135361, 18.230596], [0.675854, 0.247058, 18.902335], [2.036109, 2.518412, 19.505086], [0.675854, 4.760178, 20.116632], [2.035585, 7.019318, 20.78479], [0.675854, 1.166319, 0.325128], [2.03752, 3.409536, 0.971012], [0.675854, 5.648514, 1.558954], [2.034572, 7.939938, 2.208803], [0.675854, 2.044642, 2.885629], [2.041258, 4.280688, 3.532956], [0.675854, 6.61339, 4.082657], [2.052328, 0.658077, 4.737283], [2.036961, 3.476502, 15.300164], [0.675854, 5.654228, 14.694455], [2.035075, 7.998886, 14.135741], [0.675854, 2.057549, 13.452009], [2.034167, 4.328249, 12.796947], [0.675854, 6.605393, 12.181345], [2.039193, 0.700015, 11.549632], [0.675854, 2.951537, 10.901473], [2.029063, 5.243077, 10.280288], [0.675854, 7.496443, 9.640397], [2.050117, 1.596513, 9.008213], [0.675854, 3.848529, 8.385415], [2.085519, 6.122375, 7.706861], [0.675854, 0.298478, 7.06715], [2.05784, 2.522275, 6.492383], [0.675854, 4.607827, 5.776768], [3.394575, 7.551498, 16.390224], [4.75335, 1.574124, 16.995932], [3.395485, 3.915212, 17.55362], [4.75335, 6.13356, 18.23295], [3.394232, 0.247751, 18.899247], [4.75335, 2.522477, 19.505016], [3.393763, 4.770088, 20.13507], [4.75335, 7.018809, 20.782983], [3.396229, 1.16469, 0.318324], [4.75335, 3.404785, 0.977794], [3.392085, 5.664779, 1.594168], [4.75335, 7.940226, 2.204922], [3.388739, 2.046205, 2.888035], [4.75335, 4.276884, 3.540746], [3.40484, 6.607176, 4.100637], [4.75335, 0.631658, 4.740713], [4.75335, 3.47851, 15.299047], [3.393758, 5.656396, 14.689306], [4.75335, 7.999945, 14.135503], [3.396276, 2.059988, 13.457668], [4.75335, 4.334152, 12.791289], [3.395555, 6.606485, 12.181517], [4.75335, 0.695794, 11.547731], [3.399424, 2.955958, 10.90869], [4.75335, 5.248394, 10.270231], [3.388352, 7.485339, 9.60729], [4.75335, 1.598214, 8.999648], [3.389002, 3.8759, 8.373509], [4.75335, 6.125161, 7.686405], [3.419352, 0.213226, 7.028513], [4.75335, 2.520565, 6.480505], [3.412758, 4.695668, 5.821255], [6.112125, 7.551498, 16.390224], [7.472119, 1.571336, 16.995785], [6.111214, 3.915212, 17.55362], [7.469585, 6.135361, 18.230596], [6.112467, 0.247751, 18.899247], [7.47059, 2.518412, 19.505086], [6.112936, 4.770088, 20.13507], [7.471115, 7.019318, 20.78479], [6.110471, 1.16469, 0.318324], [7.46918, 3.409536, 0.971012], [6.114615, 5.664779, 1.594168], [7.472128, 7.939938, 2.208803], [6.117961, 2.046205, 2.888035], [7.465441, 4.280688, 3.532956], [6.10186, 6.607176, 4.100637], [7.454372, 0.658077, 4.737283], [7.469738, 3.476502, 15.300164], [6.112942, 5.656396, 14.689306], [7.471625, 7.998886, 14.135741], [6.110423, 2.059988, 13.457668], [7.472533, 4.328249, 12.796947], [6.111144, 6.606485, 12.181517], [7.467506, 0.700015, 11.549632], [6.107276, 2.955958, 10.90869], [7.477636, 5.243077, 10.280288], [6.118348, 7.485339, 9.60729], [7.456583, 1.596513, 9.008213], [6.117698, 3.8759, 8.373509], [7.421181, 6.122375, 7.706861], [6.087347, 0.213226, 7.028513], [7.448859, 2.522275, 6.492383], [6.093942, 4.695668, 5.821255], [0.675854, 6.646023, 6.148958]]}}, {"cell": "clean Σ5(100) twist boundary", "k_mesh": [4, 4, 2], "energy_eV": -1194859.4701847893, "stress_GPa": [[1.1588, 0.0, -0.0], [0.0, 1.1588, -0.0], [-0.0, -0.0, -0.0754]], "total_site_moment_bohr_magnetons": 0.0, "start_made_by": "relaxation in the learned potential PET-OMat", "start_angstrom": {"symbols": ["Ir", "Ir", "Ir", "Ir", "Ir", "Ir", "Ir", "Ir", "Ir", "Ir", "Ir", "Ir", "Ir", "Ir", "Ir", "Ir", "Ir", "Ir", "Ir", "Ir", "Ir", "Ir", "Ir", "Ir", "Ir", "Ir", "Ir", "Ir", "Ir", "Ir", "Ir", "Ir", "Ir", "Ir", "Ir", "Ir", "Ir", "Ir", "Ir", "Ir", "Ir", "Ir", "Ir", "Ir", "Ir", "Ir", "Ir", "Ir", "Ir", "Ir", "Ir", "Ir", "Ir", "Ir", "Ir", "Ir", "Ir", "Ir", "Ir", "Ir", "Ir", "Ir", "Ir", "Ir", "Ir", "Ir", "Ir", "Ir", "Ir", "Ir", "Ir", "Ir", "Ir", "Ir", "Ir", "Ir", "Ir", "Ir", "Ir", "Ir", "Ir", "Ir", "Ir", "Ir", "Ir", "Ir", "Ir", "Ir", "Ir", "Ir", "Ir", "Ir", "Ir", "Ir", "Ir", "Ir", "Ir", "Ir", "Ir", "Ir"], "cell": [[8.154992, -2.718331, 0.0], [2.718331, 8.154992, 0.0], [0.0, 0.0, 19.742347]], "positions": [[7.869283, 2.595822, 15.988412], [2.447901, 2.577723, 15.988412], [2.449311, 5.312743, 15.67118], [10.605713, 5.329432, 15.988412], [7.902661, -0.125328, 15.988412], [9.24627, 3.935602, 17.812352], [3.807344, 3.971553, 17.812352], [6.508831, 1.234114, 17.812352], [1.090146, 1.235247, 17.849702], [9.263113, 1.236379, 17.812352], [10.581943, 5.308382, 0.010557], [7.881611, -0.101558, 0.010557], [7.890333, 2.572052, 0.010557], [2.471671, 2.598773, 0.010557], [2.449311, 5.312743, 0.010557], [1.090146, 1.235247, 1.913758], [9.263113, 1.236379, 1.951109], [9.24627, 3.935602, 1.951109], [3.807344, 3.971553, 1.951109], [6.508831, 1.234114, 1.951109], [2.447901, 2.577723, 3.775049], [2.449311, 5.312743, 4.09228], [5.169051, 2.611102, 3.775049], [7.902661, -0.125328, 3.775049], [7.869283, 2.595822, 3.775049], [8.715669, 2.313693, 13.646222], [2.73003, 3.424109, 13.646222], [10.323584, 4.483046, 13.646222], [7.056275, 0.1568, 13.646222], [1.090146, 1.235247, 13.963454], [2.449311, 5.312743, 11.784931], [4.635667, 3.695446, 11.822282], [6.784939, 2.062438, 11.822282], [8.987006, 0.408056, 11.822282], [8.417947, 4.211709, 11.822282], [7.087378, 0.163186, 9.88173], [1.090146, 1.235247, 9.88173], [8.684567, 2.307308, 9.88173], [2.736415, 3.393007, 9.88173], [10.317198, 4.514148, 9.88173], [8.987006, 0.408056, 7.941179], [2.981285, 1.493379, 7.941179], [2.449311, 5.312743, 7.978529], [4.635667, 3.695446, 7.941179], [6.784939, 2.062438, 7.941179], [2.73003, 3.424109, 6.117239], [10.323584, 4.483046, 6.117239], [7.056275, 0.1568, 6.117239], [1.090146, 1.235247, 5.800007], [8.715669, 2.313693, 6.117239], [2.432621, -0.122508, 15.988412], [7.884562, 5.296053, 15.988412], [5.167641, -0.123918, 15.67118], [5.169051, 2.611102, 15.988412], [5.184331, 5.311333, 15.988412], [3.809609, 1.217271, 17.812352], [6.525674, -1.465108, 17.812352], [3.7905, 6.670776, 17.812352], [6.526807, 3.953578, 17.849702], [6.544783, 6.673041, 17.812352], [5.145281, 2.590051, 0.010557], [5.163281, 5.335103, 0.010557], [2.453672, -0.146278, 0.010557], [7.908332, 5.317104, 0.010557], [5.167641, -0.123918, 0.010557], [6.526807, 3.953578, 1.913758], [6.544783, 6.673041, 1.951109], [3.809609, 1.217271, 1.951109], [6.525674, -1.465108, 1.951109], [3.7905, 6.670776, 1.951109], [7.884562, 5.296053, 3.775049], [5.167641, -0.123918, 4.09228], [10.605713, 5.329432, 3.775049], [5.184331, 5.311333, 3.775049], [2.432621, -0.122508, 3.775049], [3.279008, -0.404637, 13.646222], [8.166691, 6.14244, 13.646222], [4.886923, 1.764716, 13.646222], [4.337945, 5.593462, 13.646222], [6.526807, 3.953578, 13.963454], [5.167641, -0.123918, 11.784931], [7.353997, -1.741215, 11.822282], [4.066608, 7.499099, 11.822282], [6.268675, 5.844717, 11.822282], [2.981285, 1.493379, 11.822282], [4.369047, 5.599847, 9.88173], [6.526807, 3.953578, 9.88173], [3.247905, -0.411023, 9.88173], [8.173077, 6.111337, 9.88173], [4.880537, 1.795818, 9.88173], [6.268675, 5.844717, 7.941179], [8.417947, 4.211709, 7.941179], [5.167641, -0.123918, 7.978529], [7.353997, -1.741215, 7.941179], [4.066608, 7.499099, 7.941179], [8.166691, 6.14244, 6.117239], [4.886923, 1.764716, 6.117239], [4.337945, 5.593462, 6.117239], [6.526807, 3.953578, 5.800007], [3.279008, -0.404637, 6.117239]]}, "relaxed_by_dft_angstrom": {"symbols": ["Ir", "Ir", "Ir", "Ir", "Ir", "Ir", "Ir", "Ir", "Ir", "Ir", "Ir", "Ir", "Ir", "Ir", "Ir", "Ir", "Ir", "Ir", "Ir", "Ir", "Ir", "Ir", "Ir", "Ir", "Ir", "Ir", "Ir", "Ir", "Ir", "Ir", "Ir", "Ir", "Ir", "Ir", "Ir", "Ir", "Ir", "Ir", "Ir", "Ir", "Ir", "Ir", "Ir", "Ir", "Ir", "Ir", "Ir", "Ir", "Ir", "Ir", "Ir", "Ir", "Ir", "Ir", "Ir", "Ir", "Ir", "Ir", "Ir", "Ir", "Ir", "Ir", "Ir", "Ir", "Ir", "Ir", "Ir", "Ir", "Ir", "Ir", "Ir", "Ir", "Ir", "Ir", "Ir", "Ir", "Ir", "Ir", "Ir", "Ir", "Ir", "Ir", "Ir", "Ir", "Ir", "Ir", "Ir", "Ir", "Ir", "Ir", "Ir", "Ir", "Ir", "Ir", "Ir", "Ir", "Ir", "Ir", "Ir", "Ir"], "cell": [[8.154992, -2.718331, 0.0], [2.718331, 8.154992, 0.0], [0.0, 0.0, 19.742347]], "positions": [[7.865153, 2.603709, 15.983726], [2.440014, 2.573593, 15.983726], [2.449311, 5.312743, 15.682297], [10.6136, 5.333562, 15.983726], [7.906791, -0.133215, 15.983726], [9.245065, 3.939714, 17.816156], [3.808549, 3.967441, 17.816156], [6.512943, 1.235319, 17.816156], [1.090145, 1.235247, 17.852716], [9.259001, 1.235174, 17.816156], [10.582597, 5.306765, 0.010557], [7.879994, -0.102212, 0.010557], [7.89195, 2.572706, 0.010557], [2.471017, 2.60039, 0.010557], [2.449311, 5.312743, 0.010557], [1.090145, 1.235247, 1.910745], [9.259001, 1.235174, 1.947305], [9.245065, 3.939714, 1.947305], [3.808549, 3.967441, 1.947305], [6.512943, 1.235319, 1.947305], [2.440014, 2.573593, 3.779735], [2.449311, 5.312743, 4.081163], [5.176938, 2.615231, 3.779735], [7.906791, -0.133215, 3.779735], [7.865153, 2.603709, 3.779735], [8.723705, 2.317525, 13.650908], [2.726198, 3.432145, 13.650908], [10.327416, 4.47501, 13.650908], [7.04824, 0.152968, 13.650908], [1.090145, 1.235247, 13.952337], [2.449311, 5.312743, 11.781919], [4.632236, 3.692879, 11.818478], [6.787506, 2.059006, 11.818478], [8.984439, 0.411487, 11.818478], [8.421378, 4.214276, 11.818478], [7.088279, 0.161693, 9.88173], [1.090145, 1.235247, 9.88173], [8.683665, 2.308801, 9.88173], [2.734922, 3.392105, 9.88173], [10.318692, 4.51505, 9.88173], [8.984439, 0.411487, 7.944983], [2.984717, 1.495946, 7.944983], [2.449311, 5.312743, 7.981542], [4.632236, 3.692879, 7.944983], [6.787506, 2.059006, 7.944983], [2.726198, 3.432145, 6.112553], [10.327416, 4.47501, 6.112553], [7.04824, 0.152968, 6.112553], [1.090145, 1.235247, 5.811124], [8.723705, 2.317525, 6.112553], [2.428492, -0.114621, 15.983726], [7.876675, 5.291924, 15.983726], [5.167641, -0.123918, 15.682297], [5.176938, 2.615231, 15.983726], [5.188461, 5.303446, 15.983726], [3.808404, 1.221383, 17.816156], [6.526879, -1.46922, 17.816156], [3.794613, 6.671981, 17.816156], [6.526807, 3.953578, 17.852716], [6.540671, 6.671836, 17.816156], [5.145935, 2.588434, 0.010557], [5.161664, 5.334449, 0.010557], [2.455289, -0.145625, 0.010557], [7.907679, 5.318721, 0.010557], [5.167641, -0.123918, 0.010557], [6.526807, 3.953578, 1.910745], [6.540671, 6.671836, 1.947305], [3.808404, 1.221383, 1.947305], [6.526879, -1.46922, 1.947305], [3.794613, 6.671981, 1.947305], [7.876675, 5.291924, 3.779735], [5.167641, -0.123918, 4.081163], [10.6136, 5.333562, 3.779735], [5.188461, 5.303446, 3.779735], [2.428492, -0.114621, 3.779735], [3.287043, -0.400805, 13.650908], [8.162859, 6.150475, 13.650908], [4.890755, 1.75668, 13.650908], [4.329909, 5.58963, 13.650908], [6.526807, 3.953578, 13.952337], [5.167641, -0.123918, 11.781919], [7.350566, -1.743783, 11.818478], [4.069175, 7.495668, 11.818478], [6.266108, 5.848149, 11.818478], [2.984717, 1.495946, 11.818478], [4.369949, 5.598354, 9.88173], [6.526807, 3.953578, 9.88173], [3.247004, -0.40953, 9.88173], [8.171584, 6.110436, 9.88173], [4.88203, 1.796719, 9.88173], [6.266108, 5.848149, 7.944983], [8.421378, 4.214276, 7.944983], [5.167641, -0.123918, 7.981542], [7.350566, -1.743783, 7.944983], [4.069175, 7.495668, 7.944983], [8.162859, 6.150475, 6.112553], [4.890755, 1.75668, 6.112553], [4.329909, 5.58963, 6.112553], [6.526807, 3.953578, 5.811124], [3.287043, -0.400805, 6.112553]]}}, {"cell": "Σ5(100) twist boundary with one B", "site": "interstitial, with like sites only 2.75 Å apart, 6 neighbours at 2.10–2.32 Å and the next at 2.65", "energy_from_the_grain_eV": -1.283, "k_mesh": [4, 4, 2], "energy_eV": -1195016.4970341185, "stress_GPa": [[0.1074, 0.0045, -0.0059], [0.0045, -0.1291, 0.4173], [-0.0059, 0.4173, -1.9077]], "total_site_moment_bohr_magnetons": 0.0, "start_made_by": "relaxation in the learned potential PET-OMat", "start_angstrom": {"symbols": ["Ir", "Ir", "Ir", "Ir", "Ir", "Ir", "Ir", "Ir", "Ir", "Ir", "Ir", "Ir", "Ir", "Ir", "Ir", "Ir", "Ir", "Ir", "Ir", "Ir", "Ir", "Ir", "Ir", "Ir", "Ir", "Ir", "Ir", "Ir", "Ir", "Ir", "Ir", "Ir", "Ir", "Ir", "Ir", "Ir", "Ir", "Ir", "Ir", "Ir", "Ir", "Ir", "Ir", "Ir", "Ir", "Ir", "Ir", "Ir", "Ir", "Ir", "Ir", "Ir", "Ir", "Ir", "Ir", "Ir", "Ir", "Ir", "Ir", "Ir", "Ir", "Ir", "Ir", "Ir", "Ir", "Ir", "Ir", "Ir", "Ir", "Ir", "Ir", "Ir", "Ir", "Ir", "Ir", "Ir", "Ir", "Ir", "Ir", "Ir", "Ir", "Ir", "Ir", "Ir", "Ir", "Ir", "Ir", "Ir", "Ir", "Ir", "Ir", "Ir", "Ir", "Ir", "Ir", "Ir", "Ir", "Ir", "Ir", "Ir", "B"], "cell": [[8.154992, -2.718331, 0.0], [2.718331, 8.154992, 0.0], [0.0, 0.0, 19.742347]], "positions": [[7.865272, 2.575698, 16.018741], [2.434558, 2.561483, 16.007293], [2.448251, 5.298236, 15.701385], [10.605927, 5.305428, 16.025925], [7.914817, -0.157307, 16.009692], [9.249008, 3.906564, 17.873849], [3.787168, 3.928503, 17.879661], [6.50481, 1.213621, 17.851585], [1.084404, 1.21701, 17.894118], [9.250431, 1.211809, 17.849866], [10.576682, 5.285348, 0.04582], [7.869753, -0.118664, 0.044582], [7.888154, 2.553784, 0.04541], [2.454947, 2.573595, 0.055695], [2.446513, 5.285596, 0.051499], [1.086261, 1.217935, 1.940458], [9.248309, 1.217761, 1.979328], [9.236848, 3.923755, 1.982303], [3.801251, 3.952189, 1.978523], [6.501837, 1.215204, 1.979481], [2.433196, 2.558852, 3.811479], [2.442546, 5.30909, 4.102497], [5.170378, 2.604311, 3.801998], [7.899089, -0.150088, 3.806926], [7.855866, 2.58835, 3.805728], [8.709832, 2.339097, 13.667036], [2.708036, 3.456405, 13.670258], [10.297667, 4.510079, 13.666982], [7.040758, 0.180059, 13.666075], [1.083971, 1.254753, 13.968048], [2.426769, 5.343974, 11.797768], [4.60785, 3.719162, 11.823307], [6.771, 2.086331, 11.831882], [8.967082, 0.442501, 11.830533], [8.401546, 4.238402, 11.827977], [7.070329, 0.187468, 9.895772], [1.069046, 1.266477, 9.889056], [8.665322, 2.336308, 9.896346], [2.715045, 3.434477, 9.8793], [10.299438, 4.542598, 9.892951], [8.965201, 0.436213, 7.957059], [2.963502, 1.519965, 7.96093], [2.431535, 5.338455, 7.995098], [4.61558, 3.716571, 7.954863], [6.770718, 2.082272, 7.956933], [2.709055, 3.453808, 6.128652], [10.305592, 4.496696, 6.133302], [7.030367, 0.17372, 6.126817], [1.075662, 1.248312, 5.834997], [8.709518, 2.338366, 6.132904], [2.395406, -0.100415, 16.005015], [7.923444, 5.219653, 16.006167], [5.251317, -0.054912, 15.717205], [5.164563, 2.606841, 16.017924], [5.147348, 5.247953, 16.002125], [3.799027, 1.21256, 17.859345], [6.534559, -1.491878, 17.862429], [3.779538, 6.641283, 17.863463], [6.520963, 3.921872, 17.897324], [6.530211, 6.644417, 17.891163], [5.138979, 2.567155, 0.043834], [5.155628, 5.311587, 0.042708], [2.448246, -0.168117, 0.039995], [7.901558, 5.298994, 0.040043], [5.157966, -0.14472, 0.040761], [6.521341, 3.934692, 1.941852], [6.532176, 6.653722, 1.978248], [3.801338, 1.203362, 1.98223], [6.519817, -1.485101, 1.976024], [3.785043, 6.654385, 1.979935], [7.869948, 5.280301, 3.809894], [5.157489, -0.127066, 4.101698], [10.60549, 5.322691, 3.800229], [5.183258, 5.28762, 3.805908], [2.417808, -0.131474, 3.806686], [3.238732, -0.350188, 13.598633], [8.143759, 6.171464, 13.646305], [4.868988, 1.794287, 13.65094], [4.302237, 5.612489, 13.649572], [6.512147, 3.934222, 13.951493], [5.149365, -0.088441, 11.780321], [7.339599, -1.713057, 11.820752], [4.04237, 7.531307, 11.817237], [6.241337, 5.865196, 11.80228], [2.963328, 1.562133, 11.792537], [4.348681, 5.625782, 9.89189], [6.507411, 3.978228, 9.8924], [3.228034, -0.384558, 9.890865], [8.154894, 6.136541, 9.894645], [4.864837, 1.826183, 9.890866], [6.248729, 5.87138, 7.961348], [8.398493, 4.235372, 7.958662], [5.152533, -0.099722, 7.997752], [7.330941, -1.721798, 7.956612], [4.050529, 7.52152, 7.956944], [8.142585, 6.171212, 6.130068], [4.871484, 1.775279, 6.134468], [4.312119, 5.614093, 6.126749], [6.510517, 3.966919, 5.835884], [3.27277, -0.379722, 6.136953], [6.547123, 6.60251, 15.208491]]}, "relaxed_by_dft_angstrom": {"symbols": ["Ir", "Ir", "Ir", "Ir", "Ir", "Ir", "Ir", "Ir", "Ir", "Ir", "Ir", "Ir", "Ir", "Ir", "Ir", "Ir", "Ir", "Ir", "Ir", "Ir", "Ir", "Ir", "Ir", "Ir", "Ir", "Ir", "Ir", "Ir", "Ir", "Ir", "Ir", "Ir", "Ir", "Ir", "Ir", "Ir", "Ir", "Ir", "Ir", "Ir", "Ir", "Ir", "Ir", "Ir", "Ir", "Ir", "Ir", "Ir", "Ir", "Ir", "Ir", "Ir", "Ir", "Ir", "Ir", "Ir", "Ir", "Ir", "Ir", "Ir", "Ir", "Ir", "Ir", "Ir", "Ir", "Ir", "Ir", "Ir", "Ir", "Ir", "Ir", "Ir", "Ir", "Ir", "Ir", "Ir", "Ir", "Ir", "Ir", "Ir", "Ir", "Ir", "Ir", "Ir", "Ir", "Ir", "Ir", "Ir", "Ir", "Ir", "Ir", "Ir", "Ir", "Ir", "Ir", "Ir", "Ir", "Ir", "Ir", "Ir", "B"], "cell": [[8.154992, -2.718331, 0.0], [2.718331, 8.154992, 0.0], [0.0, 0.0, 19.742347]], "positions": [[7.861086, 2.572934, 16.01573], [2.436367, 2.567099, 16.010412], [2.447696, 5.300976, 15.690363], [10.60315, 5.305498, 16.028986], [7.912152, -0.160592, 16.014959], [9.24029, 3.908456, 17.869087], [3.787544, 3.935436, 17.880892], [6.496424, 1.206871, 17.845313], [1.08711, 1.218406, 17.894714], [9.248005, 1.213773, 17.851635], [10.573332, 5.281286, 0.042347], [7.864327, -0.118559, 0.044923], [7.88471, 2.553136, 0.042673], [2.449981, 2.572498, 0.05667], [2.442038, 5.281949, 0.052335], [1.083423, 1.213929, 1.938809], [9.245864, 1.216354, 1.980919], [9.23295, 3.9211, 1.980679], [3.797663, 3.950618, 1.977681], [6.498392, 1.214666, 1.978217], [2.428681, 2.55506, 3.813141], [2.443481, 5.304885, 4.102479], [5.168266, 2.601195, 3.800798], [7.893631, -0.152377, 3.806041], [7.853874, 2.585569, 3.807034], [8.713544, 2.339194, 13.666475], [2.711342, 3.449672, 13.669711], [10.302852, 4.506265, 13.667343], [7.050005, 0.182944, 13.664417], [1.08325, 1.255519, 13.979549], [2.431438, 5.338972, 11.795581], [4.611477, 3.718152, 11.822972], [6.774836, 2.089178, 11.831184], [8.969869, 0.440017, 11.830149], [8.406418, 4.237934, 11.826978], [7.07349, 0.187713, 9.895579], [1.073479, 1.26896, 9.888935], [8.667884, 2.337338, 9.894162], [2.71921, 3.436626, 9.875291], [10.303295, 4.544447, 9.895589], [8.967599, 0.438689, 7.955245], [2.966681, 1.521731, 7.959568], [2.435984, 5.34112, 7.995175], [4.61982, 3.719962, 7.95242], [6.770611, 2.08416, 7.956203], [2.709892, 3.455703, 6.127079], [10.307377, 4.501998, 6.134739], [7.033642, 0.176037, 6.12633], [1.07622, 1.248349, 5.835857], [8.71159, 2.341921, 6.132736], [2.386244, -0.094493, 16.000462], [7.924815, 5.216052, 16.000196], [5.252475, -0.050363, 15.682939], [5.159484, 2.609409, 16.020734], [5.137817, 5.250136, 16.000572], [3.792557, 1.216077, 17.862954], [6.530928, -1.494675, 17.865543], [3.776575, 6.644468, 17.867732], [6.517344, 3.918423, 17.897745], [6.524604, 6.646305, 17.895229], [5.136561, 2.564701, 0.044249], [5.15301, 5.309278, 0.043609], [2.446362, -0.169265, 0.043155], [7.897041, 5.299265, 0.040503], [5.154643, -0.145928, 0.038374], [6.51824, 3.932177, 1.940874], [6.531436, 6.652088, 1.981268], [3.798706, 1.201042, 1.984362], [6.517063, -1.48602, 1.975256], [3.780488, 6.652781, 1.98089], [7.868255, 5.278194, 3.810983], [5.15657, -0.131497, 4.101975], [10.600633, 5.317416, 3.79764], [5.180525, 5.285627, 3.804752], [2.413577, -0.134131, 3.8089], [3.248466, -0.360005, 13.606443], [8.153282, 6.167779, 13.643061], [4.871905, 1.794986, 13.651528], [4.304192, 5.612767, 13.645656], [6.50985, 3.933607, 13.955691], [5.154066, -0.088045, 11.782313], [7.342939, -1.714074, 11.822918], [4.050516, 7.531765, 11.819679], [6.244165, 5.867339, 11.802281], [2.968307, 1.559547, 11.788911], [4.351561, 5.62745, 9.889096], [6.510819, 3.979227, 9.892285], [3.231361, -0.380677, 9.892649], [8.15786, 6.137258, 9.894308], [4.868386, 1.826753, 9.88911], [6.251712, 5.873377, 7.960676], [8.401284, 4.236325, 7.959552], [5.155045, -0.099325, 7.997959], [7.334553, -1.718647, 7.95796], [4.052436, 7.524333, 7.956767], [8.144105, 6.17156, 6.130249], [4.8729, 1.777456, 6.133551], [4.314726, 5.616813, 6.125246], [6.511818, 3.968729, 5.835888], [3.274432, -0.378401, 6.136388], [6.54382, 6.616832, 15.248401]]}}], "run_times": ["r²SCAN equation of state in the DFT code (1 atoms): 7 s on 16 vCPUs (AMD EPYC).", "vibrations with the learned potential PET-OMat (108 atoms): 88 s on 16 vCPUs (AMD EPYC).", "search for sites, and vibrations, with the learned potential PET-OMat, 4 runs (88 to 108 atoms): 150 to 237 s each on 16 vCPUs (AMD EPYC).", "r²SCAN relaxation, 10 runs (88 to 109 atoms): 32 to 654 s each on 16 vCPUs (AMD EPYC, Intel Xeon).", "search for the boundary's structure with the learned potential PET-OMat, 3 runs (88 to 100 atoms): 63 to 69 s each on 16 vCPUs (AMD EPYC)."]}